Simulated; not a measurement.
{"material": "Bi in Pd at 700 K", "family": "solutes at the grain boundaries of liners, plugs and other chip metals", "design": {"metal": "Pd", "solute": "Bi", "kelvin": 700}, "subject": "A solute's segregation to high-angle grain boundaries of a metal", "method": "The DFT code: r²SCAN with PAW at 420 eV and Gaussian smearing of 0.2 eV, extrapolated to none, with spin where the host is Co, and a starting spin on solutes that may keep one. One solute lies in a crystal of 96 to 128 atoms, or at one of three high-angle boundaries in a periodic bicrystal of 80 to 112. The learned potential PET-OMat (or PET-MAD, for Ti, and for O and F in Co, Mo and W) picks up to four sites at each, and DFT relaxes them. The boundaries' widths, the harmonic vibrations and the thermal expansion come from such a potential. White and Coghlan's isotherm combines the sites. Each energy is corrected, from DFT's stress, for the strain that the cell would release if the grain could swell or the boundary widen. The boundary's stiffness is the potential's.", "check_against_measurements": {"summary": "No usable free energy of one solute was found measured in any of these metals, so the checks are on others. On fourteen pairs in Cu, Ni, Al, Pt and Nb, the change between two solutes was 0.28 eV off, against 0.46 for predicting no change, and on ten in Fe it was 0.55 against 0.35, mostly since P and S were 1.1 and 0.7 eV too strong, with nearly every large change in the right direction. The measured values were about 0.6 of ours, so the error grows with the strength. Four pairs in hcp metals were checked, which is too few for a verdict. Ca and Y in Mg (−0.37 and −0.25 eV) were near the −0.32 and −0.27 that we derived from single boundaries' profiles (Mouhib 2024, whose own value from the peak is about −0.16, and Robson 2016). Co and Cr in Zr were too strong by 1.2 and 0.5 eV, against tracer diffusion's −0.07 and 0 (Corvalán Moya 2007), and the cause is unchecked. In an as-grown Ru film, which needn't be at equilibrium, one impurity that segregates in our calculation wasn't enriched at the boundaries (Wang and co-workers). Nothing checks the deepest site or the added volume, and the clean boundaries' energies, which the reports print, failed a check against hot metals, by threefold in W and Mo.", "properties": {"free energy of segregation to the boundaries": {"bar": "unchecked", "least_change_taken_as_resolved": "0.7 eV"}}, "failed": {"a clean boundary's energy": "an error in a change of 0.60 in the logarithm, against a bar of 0.30 and 0.50 for predicting no change"}}, "limits": "Three ordered boundaries stand for a polycrystal's. The sites fill independently, so solutes neither attract nor repel one another, beyond their own images 5 to 10 Å away. Whether the solute would dissolve or precipitate isn't tested. A site is set aside if the boundary rebuilds around it and stays so without the solute. In the small cell one grain can slide about 1 Å towards a solute. Such sites are kept, and their number is rough. A solute with no preference comes out near −0.05 eV, since the sites that are counted can make several monolayers. The boundaries in Ti, hcp Co and Au include twins or other boundaries of low energy, since some that are more general rebuild in the potential. r²SCAN in the DFT code gives hcp Co a fault of −75 mJ/m², against a measured 27 (Korner 1983), and magnetises Pd, which is held nonmagnetic here. The causes are unchecked. A solute with spin starts from one state in each cell, and no lower one is sought. In test cells of non-magnetic metals, of which only Cu's had a grain boundary, other starts lowered none by more than 0.13 eV, except Co in Au (0.7 eV). At the twist boundaries of Ti and hcp Co, the k-mesh lacks some of the cell's symmetry along its long axis, which the DFT code may warn of. The effect wasn't measured.", "values": [{"property": "volume that one dissolved atom adds", "value": 8.187, "unit": "Å³"}, {"property": "free energy of segregation to the boundaries", "value": -0.368, "unit": "eV"}, {"property": "segregation energy at the deepest site that was calculated", "value": -0.523, "unit": "eV"}], "free_energy_of_segregation_eV_by_kelvin": {"400": -0.416, "500": -0.399, "600": -0.383, "700": -0.368, "800": -0.355, "900": -0.342}, "report": "Pd is fcc here, with a = 3.908 Å and a bulk modulus of 184 GPa.\nIn the grain, Bi (in place of one Pd, 12 neighbours at 2.81 Å and the next at 3.92) changes the volume by +8.19 Å³, or +55% of one Pd atom's. The learned potential PET-OMat relaxed that cell, and r²SCAN's forces on it were too small to ask for a further step.\nThe energy to move one Bi from the grain to each site, without vibrations, so that a negative one attracts it. The learned potential PET-OMat picked and first relaxed these sites, and r²SCAN in the DFT code relaxed them further wherever its forces asked for that. A site's number names a place in that clean boundary, and is the same for every solute in this metal. Its count can take in other sites that are nearly alike.\n  Σ5(210) tilt, clean 0.96 J/m² at 0 K:\n    -0.52 eV, counted as 11.7 sites/nm² (in place of one Pd, 0.0 Å from site 2, 10 neighbours at 2.52–2.98 Å and the next at 3.79)\n    -0.51 eV, counted as 5.9 sites/nm² (in place of one Pd, 0.1 Å from site 4, 12 neighbours at 2.86–2.98 Å and the next at 3.91)\n    -0.37 eV, counted as 11.7 sites/nm² (in place of one Pd, 0.2 Å from site 5, 11 neighbours at 2.72–3.03 Å and the next at 3.53)\n  Σ9(221) tilt, clean 0.80 J/m² at 0 K:\n    -0.31 eV, counted as 8.7 sites/nm² (in place of one Pd, 0.0 Å from site 1, with like sites only 2.76 Å apart, 10 neighbours at 2.64–2.80 Å and the next at 3.79)\n    -0.29 eV, counted as 8.7 sites/nm² (in place of one Pd, 0.1 Å from site 3, with like sites only 2.76 Å apart, 11 neighbours at 2.63–3.20 Å and the next at 3.76)\n    -0.23 eV, counted as 8.7 sites/nm² (in place of one Pd, 0.0 Å from site 5, with like sites only 2.76 Å apart, 11 neighbours at 2.76–2.90 Å and the next at 3.38)\n  Σ5(100) twist, clean 0.73 J/m² at 0 K:\n    -0.47 eV, counted as 21.0 sites/nm² (in place of one Pd, 0.0 Å from site 1, with like sites only 2.55 Å apart, 10 neighbours at 2.60–2.90 Å and the next at 3.50)\n    -0.37 eV, counted as 5.2 sites/nm² (in place of one Pd, 0.0 Å from site 2, 12 neighbours at 2.88–2.93 Å and the next at 3.86)\n    -0.10 eV, counted as 21.0 sites/nm² (in place of one Pd, 0.1 Å from site 3, with like sites only 2.72 Å apart, 12 neighbours at 2.73–2.90 Å and the next at 3.83)\nTo the three boundaries together, at 700 K and a quarter of a monolayer, the free energy of segregation is -0.37 eV. It would be -0.49 without the vibrations and thermal expansion, which are the learned potential's, on the structures that it relaxed.", "cells": [{"cell": "clean grain", "k_mesh": [6, 6, 6], "energy_eV": -754458.8097940629, "stress_GPa": [[-0.1881, 0.0, 0.0], [0.0, -0.1881, -0.0], [0.0, -0.0, -0.1881]], "total_site_moment_bohr_magnetons": 0.0, "start_made_by": "the ideal lattice", "start_angstrom": {"symbols": ["Pd", "Pd", "Pd", "Pd", "Pd", "Pd", "Pd", "Pd", "Pd", "Pd", "Pd", "Pd", "Pd", "Pd", "Pd", "Pd", "Pd", "Pd", "Pd", "Pd", "Pd", "Pd", "Pd", "Pd", "Pd", "Pd", "Pd", "Pd", "Pd", "Pd", "Pd", "Pd", "Pd", "Pd", "Pd", "Pd", "Pd", "Pd", "Pd", "Pd", "Pd", "Pd", "Pd", "Pd", "Pd", "Pd", "Pd", "Pd", "Pd", "Pd", "Pd", "Pd", "Pd", "Pd", "Pd", "Pd", "Pd", "Pd", "Pd", "Pd", "Pd", "Pd", "Pd", "Pd", "Pd", "Pd", "Pd", "Pd", "Pd", "Pd", "Pd", "Pd", "Pd", "Pd", "Pd", "Pd", "Pd", "Pd", "Pd", "Pd", "Pd", "Pd", "Pd", "Pd", "Pd", "Pd", "Pd", "Pd", "Pd", "Pd", "Pd", "Pd", "Pd", "Pd", "Pd", "Pd", "Pd", "Pd", "Pd", "Pd", "Pd", "Pd", "Pd", "Pd", "Pd", "Pd", "Pd", "Pd"], "cell": [[11.7243, 0.0, 0.0], [0.0, 11.7243, 0.0], [0.0, 0.0, 11.7243]], "positions": [[0.0, 0.0, 0.0], [0.0, 1.95405, 1.95405], [1.95405, 0.0, 1.95405], [1.95405, 1.95405, 0.0], [0.0, 0.0, 3.9081], [0.0, 1.95405, 5.86215], [1.95405, 0.0, 5.86215], [1.95405, 1.95405, 3.9081], [0.0, 0.0, 7.8162], [0.0, 1.95405, 9.77025], [1.95405, 0.0, 9.77025], [1.95405, 1.95405, 7.8162], [0.0, 3.9081, 0.0], [0.0, 5.86215, 1.95405], [1.95405, 3.9081, 1.95405], [1.95405, 5.86215, 0.0], [0.0, 3.9081, 3.9081], [0.0, 5.86215, 5.86215], [1.95405, 3.9081, 5.86215], [1.95405, 5.86215, 3.9081], [0.0, 3.9081, 7.8162], [0.0, 5.86215, 9.77025], [1.95405, 3.9081, 9.77025], [1.95405, 5.86215, 7.8162], [0.0, 7.8162, 0.0], [0.0, 9.77025, 1.95405], [1.95405, 7.8162, 1.95405], [1.95405, 9.77025, 0.0], [0.0, 7.8162, 3.9081], [0.0, 9.77025, 5.86215], [1.95405, 7.8162, 5.86215], [1.95405, 9.77025, 3.9081], [0.0, 7.8162, 7.8162], [0.0, 9.77025, 9.77025], [1.95405, 7.8162, 9.77025], [1.95405, 9.77025, 7.8162], [3.9081, 0.0, 0.0], [3.9081, 1.95405, 1.95405], [5.86215, 0.0, 1.95405], [5.86215, 1.95405, 0.0], [3.9081, 0.0, 3.9081], [3.9081, 1.95405, 5.86215], [5.86215, 0.0, 5.86215], [5.86215, 1.95405, 3.9081], [3.9081, 0.0, 7.8162], [3.9081, 1.95405, 9.77025], [5.86215, 0.0, 9.77025], [5.86215, 1.95405, 7.8162], [3.9081, 3.9081, 0.0], [3.9081, 5.86215, 1.95405], [5.86215, 3.9081, 1.95405], [5.86215, 5.86215, 0.0], [3.9081, 3.9081, 3.9081], [3.9081, 5.86215, 5.86215], [5.86215, 3.9081, 5.86215], [5.86215, 5.86215, 3.9081], [3.9081, 3.9081, 7.8162], [3.9081, 5.86215, 9.77025], [5.86215, 3.9081, 9.77025], [5.86215, 5.86215, 7.8162], [3.9081, 7.8162, 0.0], [3.9081, 9.77025, 1.95405], [5.86215, 7.8162, 1.95405], [5.86215, 9.77025, 0.0], [3.9081, 7.8162, 3.9081], [3.9081, 9.77025, 5.86215], [5.86215, 7.8162, 5.86215], [5.86215, 9.77025, 3.9081], [3.9081, 7.8162, 7.8162], [3.9081, 9.77025, 9.77025], [5.86215, 7.8162, 9.77025], [5.86215, 9.77025, 7.8162], [7.8162, 0.0, 0.0], [7.8162, 1.95405, 1.95405], [9.77025, 0.0, 1.95405], [9.77025, 1.95405, 0.0], [7.8162, 0.0, 3.9081], [7.8162, 1.95405, 5.86215], [9.77025, 0.0, 5.86215], [9.77025, 1.95405, 3.9081], [7.8162, 0.0, 7.8162], [7.8162, 1.95405, 9.77025], [9.77025, 0.0, 9.77025], [9.77025, 1.95405, 7.8162], [7.8162, 3.9081, 0.0], [7.8162, 5.86215, 1.95405], [9.77025, 3.9081, 1.95405], [9.77025, 5.86215, 0.0], [7.8162, 3.9081, 3.9081], [7.8162, 5.86215, 5.86215], [9.77025, 3.9081, 5.86215], [9.77025, 5.86215, 3.9081], [7.8162, 3.9081, 7.8162], [7.8162, 5.86215, 9.77025], [9.77025, 3.9081, 9.77025], [9.77025, 5.86215, 7.8162], [7.8162, 7.8162, 0.0], [7.8162, 9.77025, 1.95405], [9.77025, 7.8162, 1.95405], [9.77025, 9.77025, 0.0], [7.8162, 7.8162, 3.9081], [7.8162, 9.77025, 5.86215], [9.77025, 7.8162, 5.86215], [9.77025, 9.77025, 3.9081], [7.8162, 7.8162, 7.8162], [7.8162, 9.77025, 9.77025], [9.77025, 7.8162, 9.77025], [9.77025, 9.77025, 7.8162]]}, "relaxed_by_dft_angstrom": {"symbols": ["Pd", "Pd", "Pd", "Pd", "Pd", "Pd", "Pd", "Pd", "Pd", "Pd", "Pd", "Pd", "Pd", "Pd", "Pd", "Pd", "Pd", "Pd", "Pd", "Pd", "Pd", "Pd", "Pd", "Pd", "Pd", "Pd", "Pd", "Pd", "Pd", "Pd", "Pd", "Pd", "Pd", "Pd", "Pd", "Pd", "Pd", "Pd", "Pd", "Pd", "Pd", "Pd", "Pd", "Pd", "Pd", "Pd", "Pd", "Pd", "Pd", "Pd", "Pd", "Pd", "Pd", "Pd", "Pd", "Pd", "Pd", "Pd", "Pd", "Pd", "Pd", "Pd", "Pd", "Pd", "Pd", "Pd", "Pd", "Pd", "Pd", "Pd", "Pd", "Pd", "Pd", "Pd", "Pd", "Pd", "Pd", "Pd", "Pd", "Pd", "Pd", "Pd", "Pd", "Pd", "Pd", "Pd", "Pd", "Pd", "Pd", "Pd", "Pd", "Pd", "Pd", "Pd", "Pd", "Pd", "Pd", "Pd", "Pd", "Pd", "Pd", "Pd", "Pd", "Pd", "Pd", "Pd", "Pd", "Pd"], "cell": [[11.7243, 0.0, 0.0], [0.0, 11.7243, 0.0], [0.0, 0.0, 11.7243]], "positions": [[0.0, 0.0, 0.0], [0.0, 1.95405, 1.95405], [1.95405, 0.0, 1.95405], [1.95405, 1.95405, 0.0], [0.0, 0.0, 3.9081], [0.0, 1.95405, 5.86215], [1.95405, 0.0, 5.86215], [1.95405, 1.95405, 3.9081], [0.0, 0.0, 7.8162], [0.0, 1.95405, 9.77025], [1.95405, 0.0, 9.77025], [1.95405, 1.95405, 7.8162], [0.0, 3.9081, 0.0], [0.0, 5.86215, 1.95405], [1.95405, 3.9081, 1.95405], [1.95405, 5.86215, 0.0], [0.0, 3.9081, 3.9081], [0.0, 5.86215, 5.86215], [1.95405, 3.9081, 5.86215], [1.95405, 5.86215, 3.9081], [0.0, 3.9081, 7.8162], [0.0, 5.86215, 9.77025], [1.95405, 3.9081, 9.77025], [1.95405, 5.86215, 7.8162], [0.0, 7.8162, 0.0], [0.0, 9.77025, 1.95405], [1.95405, 7.8162, 1.95405], [1.95405, 9.77025, 0.0], [0.0, 7.8162, 3.9081], [0.0, 9.77025, 5.86215], [1.95405, 7.8162, 5.86215], [1.95405, 9.77025, 3.9081], [0.0, 7.8162, 7.8162], [0.0, 9.77025, 9.77025], [1.95405, 7.8162, 9.77025], [1.95405, 9.77025, 7.8162], [3.9081, 0.0, 0.0], [3.9081, 1.95405, 1.95405], [5.86215, 0.0, 1.95405], [5.86215, 1.95405, 0.0], [3.9081, 0.0, 3.9081], [3.9081, 1.95405, 5.86215], [5.86215, 0.0, 5.86215], [5.86215, 1.95405, 3.9081], [3.9081, 0.0, 7.8162], [3.9081, 1.95405, 9.77025], [5.86215, 0.0, 9.77025], [5.86215, 1.95405, 7.8162], [3.9081, 3.9081, 0.0], [3.9081, 5.86215, 1.95405], [5.86215, 3.9081, 1.95405], [5.86215, 5.86215, 0.0], [3.9081, 3.9081, 3.9081], [3.9081, 5.86215, 5.86215], [5.86215, 3.9081, 5.86215], [5.86215, 5.86215, 3.9081], [3.9081, 3.9081, 7.8162], [3.9081, 5.86215, 9.77025], [5.86215, 3.9081, 9.77025], [5.86215, 5.86215, 7.8162], [3.9081, 7.8162, 0.0], [3.9081, 9.77025, 1.95405], [5.86215, 7.8162, 1.95405], [5.86215, 9.77025, 0.0], [3.9081, 7.8162, 3.9081], [3.9081, 9.77025, 5.86215], [5.86215, 7.8162, 5.86215], [5.86215, 9.77025, 3.9081], [3.9081, 7.8162, 7.8162], [3.9081, 9.77025, 9.77025], [5.86215, 7.8162, 9.77025], [5.86215, 9.77025, 7.8162], [7.8162, 0.0, 0.0], [7.8162, 1.95405, 1.95405], [9.77025, 0.0, 1.95405], [9.77025, 1.95405, 0.0], [7.8162, 0.0, 3.9081], [7.8162, 1.95405, 5.86215], [9.77025, 0.0, 5.86215], [9.77025, 1.95405, 3.9081], [7.8162, 0.0, 7.8162], [7.8162, 1.95405, 9.77025], [9.77025, 0.0, 9.77025], [9.77025, 1.95405, 7.8162], [7.8162, 3.9081, 0.0], [7.8162, 5.86215, 1.95405], [9.77025, 3.9081, 1.95405], [9.77025, 5.86215, 0.0], [7.8162, 3.9081, 3.9081], [7.8162, 5.86215, 5.86215], [9.77025, 3.9081, 5.86215], [9.77025, 5.86215, 3.9081], [7.8162, 3.9081, 7.8162], [7.8162, 5.86215, 9.77025], [9.77025, 3.9081, 9.77025], [9.77025, 5.86215, 7.8162], [7.8162, 7.8162, 0.0], [7.8162, 9.77025, 1.95405], [9.77025, 7.8162, 1.95405], [9.77025, 9.77025, 0.0], [7.8162, 7.8162, 3.9081], [7.8162, 9.77025, 5.86215], [9.77025, 7.8162, 5.86215], [9.77025, 9.77025, 3.9081], [7.8162, 7.8162, 7.8162], [7.8162, 9.77025, 9.77025], [9.77025, 7.8162, 9.77025], [9.77025, 9.77025, 7.8162]]}}, {"cell": "grain with one Bi", "site": "in place of one Pd, 12 neighbours at 2.81 Å and the next at 3.92", "energy_from_the_grain_eV": 0.0, "k_mesh": [6, 6, 6], "energy_eV": -759885.2988782566, "stress_GPa": [[-1.1254, -0.0, -0.0], [-0.0, -1.1254, -0.0], [-0.0, -0.0, -1.1254]], "total_site_moment_bohr_magnetons": 0.0, "start_made_by": "relaxation in the learned potential PET-OMat", "start_angstrom": {"symbols": ["Bi", "Pd", "Pd", "Pd", "Pd", "Pd", "Pd", "Pd", "Pd", "Pd", "Pd", "Pd", "Pd", "Pd", "Pd", "Pd", "Pd", "Pd", "Pd", "Pd", "Pd", "Pd", "Pd", "Pd", "Pd", "Pd", "Pd", "Pd", "Pd", "Pd", "Pd", "Pd", "Pd", "Pd", "Pd", "Pd", "Pd", "Pd", "Pd", "Pd", "Pd", "Pd", "Pd", "Pd", "Pd", "Pd", "Pd", "Pd", "Pd", "Pd", "Pd", "Pd", "Pd", "Pd", "Pd", "Pd", "Pd", "Pd", "Pd", "Pd", "Pd", "Pd", "Pd", "Pd", "Pd", "Pd", "Pd", "Pd", "Pd", "Pd", "Pd", "Pd", "Pd", "Pd", "Pd", "Pd", "Pd", "Pd", "Pd", "Pd", "Pd", "Pd", "Pd", "Pd", "Pd", "Pd", "Pd", "Pd", "Pd", "Pd", "Pd", "Pd", "Pd", "Pd", "Pd", "Pd", "Pd", "Pd", "Pd", "Pd", "Pd", "Pd", "Pd", "Pd", "Pd", "Pd", "Pd", "Pd"], "cell": [[11.7243, 0.0, 0.0], [0.0, 11.7243, 0.0], [0.0, 0.0, 11.7243]], "positions": [[0.001141, 0.002503, 0.005775], [0.001141, 1.990153, 1.993425], [1.988791, 0.002503, 1.993425], [1.988791, 1.990153, 0.005775], [0.001141, 0.002503, 3.926222], [0.001141, 1.961778, 5.867925], [1.960416, 0.002503, 5.867925], [1.962299, 1.96366, 3.925077], [0.001141, 0.002503, 7.809628], [0.001141, 1.990153, 9.742425], [1.988791, 0.002503, 9.742425], [1.962299, 1.96366, 7.810773], [0.001141, 3.92295, 0.005775], [0.001141, 5.864653, 1.96505], [1.962299, 3.921805, 1.966932], [1.960416, 5.864653, 0.005775], [0.001141, 3.924586, 3.927858], [0.001141, 5.864653, 5.867925], [1.959902, 3.915476, 5.867925], [1.959902, 5.864653, 3.918748], [0.001141, 3.924586, 7.807992], [0.001141, 5.864653, 9.7708], [1.962299, 3.921805, 9.768918], [1.959902, 5.864653, 7.817102], [0.001141, 7.806356, 0.005775], [0.001141, 9.739153, 1.993425], [1.962299, 7.807501, 1.966932], [1.988791, 9.739153, 0.005775], [0.001141, 7.80472, 3.927858], [0.001141, 9.767528, 5.867925], [1.959902, 7.81383, 5.867925], [1.962299, 9.765646, 3.925077], [0.001141, 7.80472, 7.807992], [0.001141, 9.739153, 9.742425], [1.962299, 7.807501, 9.768918], [1.962299, 9.765646, 7.810773], [3.921588, 0.002503, 0.005775], [3.920444, 1.96366, 1.966932], [5.863291, 0.002503, 1.96505], [5.863291, 1.961778, 0.005775], [3.923225, 0.002503, 3.927858], [3.914114, 1.961264, 5.867925], [5.863291, 0.002503, 5.867925], [5.863291, 1.961264, 3.918748], [3.923225, 0.002503, 7.807992], [3.920444, 1.96366, 9.768918], [5.863291, 0.002503, 9.7708], [5.863291, 1.961264, 7.817102], [3.923225, 3.924586, 0.005775], [3.914114, 5.864653, 1.964536], [5.863291, 3.915476, 1.964536], [5.863291, 5.864653, 0.005775], [3.912021, 3.913383, 3.916655], [3.912598, 5.864653, 5.867925], [5.863291, 3.91396, 5.867925], [5.863291, 5.864653, 3.917232], [3.912021, 3.913383, 7.819195], [3.914114, 5.864653, 9.771314], [5.863291, 3.915476, 9.771314], [5.863291, 5.864653, 7.818619], [3.923225, 7.80472, 0.005775], [3.920444, 9.765646, 1.966932], [5.863291, 7.81383, 1.964536], [5.863291, 9.767528, 0.005775], [3.912021, 7.815923, 3.916655], [3.914114, 9.768042, 5.867925], [5.863291, 7.815347, 5.867925], [5.863291, 9.768042, 3.918748], [3.912021, 7.815923, 7.819195], [3.920444, 9.765646, 9.768918], [5.863291, 7.81383, 9.771314], [5.863291, 9.768042, 7.817102], [7.804995, 0.002503, 0.005775], [7.806139, 1.96366, 1.966932], [9.737792, 0.002503, 1.993425], [9.737792, 1.990153, 0.005775], [7.803358, 0.002503, 3.927858], [7.812469, 1.961264, 5.867925], [9.766167, 0.002503, 5.867925], [9.764284, 1.96366, 3.925077], [7.803358, 0.002503, 7.807992], [7.806139, 1.96366, 9.768918], [9.737792, 0.002503, 9.742425], [9.764284, 1.96366, 7.810773], [7.803358, 3.924586, 0.005775], [7.812469, 5.864653, 1.964536], [9.764284, 3.921805, 1.966932], [9.766167, 5.864653, 0.005775], [7.814562, 3.913383, 3.916655], [7.813985, 5.864653, 5.867925], [9.766681, 3.915476, 5.867925], [9.766681, 5.864653, 3.918748], [7.814562, 3.913383, 7.819195], [7.812469, 5.864653, 9.771314], [9.764284, 3.921805, 9.768918], [9.766681, 5.864653, 7.817102], [7.803358, 7.80472, 0.005775], [7.806139, 9.765646, 1.966932], [9.764284, 7.807501, 1.966932], [9.737792, 9.739153, 0.005775], [7.814562, 7.815923, 3.916655], [7.812469, 9.768042, 5.867925], [9.766681, 7.81383, 5.867925], [9.764284, 9.765646, 3.925077], [7.814562, 7.815923, 7.819195], [7.806139, 9.765646, 9.768918], [9.764284, 7.807501, 9.768918], [9.764284, 9.765646, 7.810773]]}, "relaxed_by_dft_angstrom": {"symbols": ["Bi", "Pd", "Pd", "Pd", "Pd", "Pd", "Pd", "Pd", "Pd", "Pd", "Pd", "Pd", "Pd", "Pd", "Pd", "Pd", "Pd", "Pd", "Pd", "Pd", "Pd", "Pd", "Pd", "Pd", "Pd", "Pd", "Pd", "Pd", "Pd", "Pd", "Pd", "Pd", "Pd", "Pd", "Pd", "Pd", "Pd", "Pd", "Pd", "Pd", "Pd", "Pd", "Pd", "Pd", "Pd", "Pd", "Pd", "Pd", "Pd", "Pd", "Pd", "Pd", "Pd", "Pd", "Pd", "Pd", "Pd", "Pd", "Pd", "Pd", "Pd", "Pd", "Pd", "Pd", "Pd", "Pd", "Pd", "Pd", "Pd", "Pd", "Pd", "Pd", "Pd", "Pd", "Pd", "Pd", "Pd", "Pd", "Pd", "Pd", "Pd", "Pd", "Pd", "Pd", "Pd", "Pd", "Pd", "Pd", "Pd", "Pd", "Pd", "Pd", "Pd", "Pd", "Pd", "Pd", "Pd", "Pd", "Pd", "Pd", "Pd", "Pd", "Pd", "Pd", "Pd", "Pd", "Pd", "Pd"], "cell": [[11.7243, 0.0, 0.0], [0.0, 11.7243, 0.0], [0.0, 0.0, 11.7243]], "positions": [[0.001141, 0.002503, 0.005775], [0.001141, 1.990153, 1.993425], [1.988791, 0.002503, 1.993425], [1.988791, 1.990153, 0.005775], [0.001141, 0.002503, 3.926222], [0.001141, 1.961778, 5.867925], [1.960416, 0.002503, 5.867925], [1.962299, 1.96366, 3.925077], [0.001141, 0.002503, 7.809628], [0.001141, 1.990153, 9.742425], [1.988791, 0.002503, 9.742425], [1.962299, 1.96366, 7.810773], [0.001141, 3.92295, 0.005775], [0.001141, 5.864653, 1.96505], [1.962299, 3.921805, 1.966932], [1.960416, 5.864653, 0.005775], [0.001141, 3.924586, 3.927858], [0.001141, 5.864653, 5.867925], [1.959902, 3.915476, 5.867925], [1.959902, 5.864653, 3.918748], [0.001141, 3.924586, 7.807992], [0.001141, 5.864653, 9.7708], [1.962299, 3.921805, 9.768918], [1.959902, 5.864653, 7.817102], [0.001141, 7.806356, 0.005775], [0.001141, 9.739153, 1.993425], [1.962299, 7.807501, 1.966932], [1.988791, 9.739153, 0.005775], [0.001141, 7.80472, 3.927858], [0.001141, 9.767528, 5.867925], [1.959902, 7.81383, 5.867925], [1.962299, 9.765646, 3.925077], [0.001141, 7.80472, 7.807992], [0.001141, 9.739153, 9.742425], [1.962299, 7.807501, 9.768918], [1.962299, 9.765646, 7.810773], [3.921588, 0.002503, 0.005775], [3.920443, 1.96366, 1.966932], [5.863291, 0.002503, 1.96505], [5.863291, 1.961778, 0.005775], [3.923224, 0.002503, 3.927858], [3.914114, 1.961264, 5.867925], [5.863291, 0.002503, 5.867925], [5.863291, 1.961264, 3.918748], [3.923224, 0.002503, 7.807992], [3.920443, 1.96366, 9.768918], [5.863291, 0.002503, 9.7708], [5.863291, 1.961264, 7.817102], [3.923224, 3.924586, 0.005775], [3.914114, 5.864653, 1.964536], [5.863291, 3.915476, 1.964536], [5.863291, 5.864653, 0.005775], [3.912021, 3.913383, 3.916655], [3.912598, 5.864653, 5.867925], [5.863291, 3.91396, 5.867925], [5.863291, 5.864653, 3.917232], [3.912021, 3.913383, 7.819195], [3.914114, 5.864653, 9.771314], [5.863291, 3.915476, 9.771314], [5.863291, 5.864653, 7.818619], [3.923224, 7.80472, 0.005775], [3.920443, 9.765646, 1.966932], [5.863291, 7.81383, 1.964536], [5.863291, 9.767528, 0.005775], [3.912021, 7.815923, 3.916655], [3.914114, 9.768042, 5.867925], [5.863291, 7.815347, 5.867925], [5.863291, 9.768042, 3.918748], [3.912021, 7.815923, 7.819195], [3.920443, 9.765646, 9.768918], [5.863291, 7.81383, 9.771314], [5.863291, 9.768042, 7.817102], [7.804994, 0.002503, 0.005775], [7.806139, 1.96366, 1.966932], [9.737792, 0.002503, 1.993425], [9.737792, 1.990153, 0.005775], [7.803358, 0.002503, 3.927858], [7.812469, 1.961264, 5.867925], [9.766166, 0.002503, 5.867925], [9.764284, 1.96366, 3.925077], [7.803358, 0.002503, 7.807992], [7.806139, 1.96366, 9.768918], [9.737792, 0.002503, 9.742425], [9.764284, 1.96366, 7.810773], [7.803358, 3.924586, 0.005775], [7.812469, 5.864653, 1.964536], [9.764284, 3.921805, 1.966932], [9.766166, 5.864653, 0.005775], [7.814562, 3.913383, 3.916655], [7.813985, 5.864653, 5.867925], [9.76668, 3.915476, 5.867925], [9.76668, 5.864653, 3.918748], [7.814562, 3.913383, 7.819195], [7.812469, 5.864653, 9.771314], [9.764284, 3.921805, 9.768918], [9.76668, 5.864653, 7.817102], [7.803358, 7.80472, 0.005775], [7.806139, 9.765646, 1.966932], [9.764284, 7.807501, 1.966932], [9.737792, 9.739153, 0.005775], [7.814562, 7.815923, 3.916655], [7.812469, 9.768042, 5.867925], [9.76668, 7.81383, 5.867925], [9.764284, 9.765646, 3.925077], [7.814562, 7.815923, 7.819195], [7.806139, 9.765646, 9.768918], [9.764284, 7.807501, 9.768918], [9.764284, 9.765646, 7.810773]]}}, {"cell": "clean Σ5(210) tilt boundary", "k_mesh": [4, 4, 2], "energy_eV": -614736.0621304845, "stress_GPa": [[2.4553, -0.009, 0.0613], [-0.009, 2.2455, 0.0176], [0.0613, 0.0176, -0.5007]], "total_site_moment_bohr_magnetons": 0.0, "start_made_by": "relaxation in the learned potential PET-OMat", "start_angstrom": {"symbols": ["Pd", "Pd", "Pd", "Pd", "Pd", "Pd", "Pd", "Pd", "Pd", "Pd", "Pd", "Pd", "Pd", "Pd", "Pd", "Pd", "Pd", "Pd", "Pd", "Pd", "Pd", "Pd", "Pd", "Pd", "Pd", "Pd", "Pd", "Pd", "Pd", "Pd", "Pd", "Pd", "Pd", "Pd", "Pd", "Pd", "Pd", "Pd", "Pd", "Pd", "Pd", "Pd", "Pd", "Pd", "Pd", "Pd", "Pd", "Pd", "Pd", "Pd", "Pd", "Pd", "Pd", "Pd", "Pd", "Pd", "Pd", "Pd", "Pd", "Pd", "Pd", "Pd", "Pd", "Pd", "Pd", "Pd", "Pd", "Pd", "Pd", "Pd", "Pd", "Pd", "Pd", "Pd", "Pd", "Pd", "Pd", "Pd", "Pd", "Pd", "Pd", "Pd", "Pd", "Pd", "Pd", "Pd", "Pd", "Pd"], "cell": [[7.8162, 0.0, 0.0], [0.0, 8.738777, 0.0], [-1.921483, 1.092347, 19.982565]], "positions": [[0.003328, 1.117722, 15.437052], [1.962753, 2.862383, 16.657819], [0.008077, 4.580934, 17.268816], [0.009167, 1.916829, 18.228467], [1.964155, 3.718393, 19.146506], [5.872721, 1.090583, 19.993841], [1.932519, 1.739813, 0.858611], [3.887507, 3.541377, 1.77665], [3.888597, 0.877273, 2.736301], [1.933921, 2.595823, 3.347298], [1.939297, 8.709873, 4.568064], [1.952086, 2.765202, 14.203869], [3.906492, 4.481781, 13.620165], [-0.002989, 1.815455, 12.638717], [1.949822, 3.610019, 11.7161], [1.949211, 0.979267, 10.899016], [-0.005713, 2.729103, 10.002558], [1.947464, 4.47894, 9.1061], [1.946852, 1.848188, 8.289016], [3.899663, 3.642751, 7.3664], [-0.009818, 0.976425, 6.384951], [1.944588, 2.693004, 5.801248], [1.957378, 5.48711, 15.437052], [3.916803, 7.231772, 16.657819], [1.962127, 8.950322, 17.268816], [1.963217, 6.286218, 18.228467], [3.918205, 8.087782, 19.146506], [0.010571, 5.459971, 19.993841], [3.886569, 6.109202, 0.858611], [5.841557, 7.910766, 1.77665], [5.842647, 5.246661, 2.736301], [3.887971, 6.965212, 3.347298], [3.893347, 4.340485, 4.568064], [3.906136, 7.134591, 14.203869], [5.860542, 8.85117, 13.620165], [1.951061, 6.184844, 12.638717], [3.903872, 7.979407, 11.7161], [3.903261, 5.348656, 10.899016], [1.948337, 7.098492, 10.002558], [3.901514, 8.848328, 9.1061], [3.900902, 6.217576, 8.289016], [5.853713, 8.01214, 7.3664], [1.944232, 5.345814, 6.384951], [3.898638, 7.062393, 5.801248], [3.911428, 1.117722, 15.437052], [5.870853, 2.862383, 16.657819], [3.916177, 4.580934, 17.268816], [3.917267, 1.916829, 18.228467], [5.872255, 3.718393, 19.146506], [1.964621, 1.090583, 19.993841], [5.840619, 1.739813, 0.858611], [-0.020593, 3.541377, 1.77665], [-0.019503, 0.877273, 2.736301], [5.842021, 2.595823, 3.347298], [5.847397, 8.709873, 4.568064], [5.860186, 2.765202, 14.203869], [-0.001608, 4.481781, 13.620165], [3.905111, 1.815455, 12.638717], [5.857922, 3.610019, 11.7161], [5.857311, 0.979267, 10.899016], [3.902387, 2.729103, 10.002558], [5.855564, 4.47894, 9.1061], [5.854952, 1.848188, 8.289016], [-0.008437, 3.642751, 7.3664], [3.898282, 0.976425, 6.384951], [5.852688, 2.693004, 5.801248], [5.865478, 5.48711, 15.437052], [0.008703, 7.231772, 16.657819], [5.870227, 8.950322, 17.268816], [5.871317, 6.286218, 18.228467], [0.010105, 8.087782, 19.146506], [3.918671, 5.459971, 19.993841], [-0.021531, 6.109202, 0.858611], [1.933457, 7.910766, 1.77665], [1.934547, 5.246661, 2.736301], [-0.020129, 6.965212, 3.347298], [-0.014753, 4.340485, 4.568064], [-0.001964, 7.134591, 14.203869], [1.952442, 8.85117, 13.620165], [5.859161, 6.184844, 12.638717], [-0.004228, 7.979407, 11.7161], [-0.004839, 5.348656, 10.899016], [5.856437, 7.098492, 10.002558], [-0.006586, 8.848328, 9.1061], [-0.007198, 6.217576, 8.289016], [1.945613, 8.01214, 7.3664], [5.852332, 5.345814, 6.384951], [-0.009462, 7.062393, 5.801248]]}, "relaxed_by_dft_angstrom": {"symbols": ["Pd", "Pd", "Pd", "Pd", "Pd", "Pd", "Pd", "Pd", "Pd", "Pd", "Pd", "Pd", "Pd", "Pd", "Pd", "Pd", "Pd", "Pd", "Pd", "Pd", "Pd", "Pd", "Pd", "Pd", "Pd", "Pd", "Pd", "Pd", "Pd", "Pd", "Pd", "Pd", "Pd", "Pd", "Pd", "Pd", "Pd", "Pd", "Pd", "Pd", "Pd", "Pd", "Pd", "Pd", "Pd", "Pd", "Pd", "Pd", "Pd", "Pd", "Pd", "Pd", "Pd", "Pd", "Pd", "Pd", "Pd", "Pd", "Pd", "Pd", "Pd", "Pd", "Pd", "Pd", "Pd", "Pd", "Pd", "Pd", "Pd", "Pd", "Pd", "Pd", "Pd", "Pd", "Pd", "Pd", "Pd", "Pd", "Pd", "Pd", "Pd", "Pd", "Pd", "Pd", "Pd", "Pd", "Pd", "Pd"], "cell": [[7.8162, 0.0, 0.0], [0.0, 8.738777, 0.0], [-1.921483, 1.092347, 19.982565]], "positions": [[0.003328, 1.117722, 15.437052], [1.962753, 2.862383, 16.657819], [0.008077, 4.580934, 17.268816], [0.009167, 1.916829, 18.228467], [1.964155, 3.718393, 19.146506], [5.872721, 1.090583, 19.993841], [1.932519, 1.739813, 0.858611], [3.887507, 3.541377, 1.77665], [3.888597, 0.877273, 2.736301], [1.933921, 2.595823, 3.347298], [1.939297, 8.709873, 4.568064], [1.952086, 2.765202, 14.203869], [3.906492, 4.481781, 13.620165], [-0.002989, 1.815455, 12.638717], [1.949822, 3.610019, 11.7161], [1.949211, 0.979267, 10.899016], [-0.005713, 2.729103, 10.002558], [1.947464, 4.47894, 9.1061], [1.946852, 1.848188, 8.289016], [3.899663, 3.642751, 7.3664], [-0.009818, 0.976425, 6.384951], [1.944588, 2.693004, 5.801248], [1.957378, 5.48711, 15.437052], [3.916803, 7.231772, 16.657819], [1.962127, 8.950322, 17.268816], [1.963217, 6.286218, 18.228467], [3.918205, 8.087782, 19.146506], [0.010571, 5.459971, 19.993841], [3.886569, 6.109202, 0.858611], [5.841557, 7.910766, 1.77665], [5.842647, 5.246661, 2.736301], [3.887971, 6.965212, 3.347298], [3.893347, 4.340485, 4.568064], [3.906136, 7.134591, 14.203869], [5.860542, 8.85117, 13.620165], [1.951061, 6.184844, 12.638717], [3.903872, 7.979407, 11.7161], [3.903261, 5.348656, 10.899016], [1.948337, 7.098492, 10.002558], [3.901514, 8.848328, 9.1061], [3.900902, 6.217576, 8.289016], [5.853713, 8.01214, 7.3664], [1.944232, 5.345814, 6.384951], [3.898638, 7.062393, 5.801248], [3.911428, 1.117722, 15.437052], [5.870853, 2.862383, 16.657819], [3.916177, 4.580934, 17.268816], [3.917267, 1.916829, 18.228467], [5.872255, 3.718393, 19.146506], [1.964621, 1.090583, 19.993841], [5.840619, 1.739813, 0.858611], [-0.020593, 3.541377, 1.77665], [-0.019503, 0.877273, 2.736301], [5.842021, 2.595823, 3.347298], [5.847397, 8.709873, 4.568064], [5.860186, 2.765202, 14.203869], [-0.001608, 4.481781, 13.620165], [3.905111, 1.815455, 12.638717], [5.857922, 3.610019, 11.7161], [5.857311, 0.979267, 10.899016], [3.902387, 2.729103, 10.002558], [5.855564, 4.47894, 9.1061], [5.854952, 1.848188, 8.289016], [-0.008437, 3.642751, 7.3664], [3.898282, 0.976425, 6.384951], [5.852688, 2.693004, 5.801248], [5.865478, 5.48711, 15.437052], [0.008703, 7.231772, 16.657819], [5.870227, 8.950322, 17.268816], [5.871317, 6.286218, 18.228467], [0.010105, 8.087782, 19.146506], [3.918671, 5.459971, 19.993841], [-0.021531, 6.109202, 0.858611], [1.933457, 7.910766, 1.77665], [1.934547, 5.246661, 2.736301], [-0.020129, 6.965212, 3.347298], [-0.014753, 4.340485, 4.568064], [-0.001964, 7.134591, 14.203869], [1.952442, 8.85117, 13.620165], [5.859161, 6.184844, 12.638717], [-0.004228, 7.979407, 11.7161], [-0.004839, 5.348656, 10.899016], [5.856437, 7.098492, 10.002558], [-0.006586, 8.848328, 9.1061], [-0.007198, 6.217576, 8.289016], [1.945613, 8.01214, 7.3664], [5.852332, 5.345814, 6.384951], [-0.009462, 7.062393, 5.801248]]}}, {"cell": "Σ5(210) tilt boundary with one Bi", "site": "in place of one Pd, 0.0 Å from site 2, 10 neighbours at 2.52–2.98 Å and the next at 3.79", "energy_from_the_grain_eV": -0.523, "k_mesh": [4, 4, 2], "energy_eV": -620163.0747138185, "stress_GPa": [[1.3882, -0.0037, 0.0505], [-0.0037, 1.2438, -0.0207], [0.0505, -0.0207, -1.5198]], "total_site_moment_bohr_magnetons": 0.0, "start_made_by": "relaxation in the learned potential PET-OMat", "start_angstrom": {"symbols": ["Pd", "Pd", "Pd", "Pd", "Pd", "Pd", "Pd", "Pd", "Pd", "Pd", "Pd", "Pd", "Pd", "Pd", "Pd", "Pd", "Pd", "Pd", "Pd", "Pd", "Pd", "Pd", "Pd", "Pd", "Pd", "Pd", "Pd", "Pd", "Pd", "Pd", "Pd", "Pd", "Pd", "Pd", "Pd", "Pd", "Pd", "Pd", "Pd", "Pd", "Pd", "Pd", "Pd", "Pd", "Pd", "Pd", "Pd", "Pd", "Pd", "Pd", "Pd", "Pd", "Pd", "Pd", "Pd", "Pd", "Pd", "Pd", "Pd", "Pd", "Pd", "Pd", "Pd", "Pd", "Pd", "Pd", "Pd", "Bi", "Pd", "Pd", "Pd", "Pd", "Pd", "Pd", "Pd", "Pd", "Pd", "Pd", "Pd", "Pd", "Pd", "Pd", "Pd", "Pd", "Pd", "Pd", "Pd", "Pd"], "cell": [[7.8162, 0.0, 0.0], [0.0, 8.738777, 0.0], [-1.921483, 1.092347, 19.982565]], "positions": [[0.003249, 1.195113, 15.438177], [1.987125, 2.865535, 16.669355], [0.007846, 4.55769, 17.274204], [0.009061, 1.931588, 18.253116], [1.957562, 3.720531, 19.178883], [5.869994, 1.09333, 20.034557], [1.933298, 1.733278, 0.890256], [3.879909, 3.537984, 1.812556], [3.890996, 0.877779, 2.76894], [1.934469, 2.591842, 3.371423], [1.939993, 8.716014, 4.585572], [1.970326, 2.760347, 14.203264], [3.905947, 4.47338, 13.555766], [-0.003384, 1.807262, 12.63737], [1.945303, 3.599788, 11.705587], [1.94927, 0.977559, 10.886241], [-0.005764, 2.727855, 10.000079], [1.943689, 4.484456, 9.100429], [1.947876, 1.858648, 8.289721], [3.900023, 3.658254, 7.373715], [-0.010799, 0.999088, 6.375788], [1.944864, 2.715949, 5.816983], [2.009917, 5.425077, 15.408558], [3.916762, 7.223385, 16.643684], [1.998294, 8.981597, 17.308899], [1.985693, 6.279308, 18.257585], [3.919185, 8.085673, 19.168372], [0.011212, 5.453362, 20.026723], [3.892311, 6.102149, 0.888262], [5.84259, 7.90847, 1.799441], [5.843349, 5.243029, 2.767349], [3.893193, 6.963302, 3.364365], [3.892244, 4.34803, 4.586252], [3.905068, 7.130749, 14.185433], [5.853797, 8.851951, 13.596468], [1.965277, 6.178781, 12.600961], [3.90315, 7.975754, 11.696048], [3.903131, 5.341168, 10.863356], [1.948504, 7.104363, 9.982989], [3.901574, 8.856546, 9.094807], [3.901149, 6.2276, 8.281704], [5.852209, 8.030336, 7.361951], [1.943652, 5.366468, 6.38648], [3.897332, 7.082383, 5.809696], [3.911493, 1.108699, 15.438475], [5.846246, 2.866419, 16.669147], [3.915852, 4.58232, 17.310921], [3.917346, 1.950764, 18.282337], [5.879732, 3.720664, 19.178764], [1.969269, 1.092901, 20.034257], [5.841524, 1.742459, 0.895365], [-0.01242, 3.537331, 1.812339], [-0.020896, 0.877607, 2.77019], [5.842476, 2.596344, 3.369267], [5.846655, 8.714917, 4.580736], [5.840744, 2.75943, 14.203269], [-0.002419, 4.454083, 13.593898], [3.904408, 1.808034, 12.624316], [5.862031, 3.599301, 11.705802], [5.856827, 0.977564, 10.88607], [3.902458, 2.728444, 9.998256], [5.859138, 4.484223, 9.100965], [5.853582, 1.858269, 8.289141], [-0.009093, 3.657496, 7.372095], [3.898864, 0.998576, 6.380065], [5.851368, 2.716499, 5.815382], [5.81167, 5.426188, 15.40735], [0.009031, 7.256226, 16.640267], [5.833849, 8.982376, 17.308693], [5.849168, 6.279197, 18.256799], [0.010098, 8.10289, 19.207402], [3.919336, 5.44693, 20.046871], [-0.025792, 6.101718, 0.888702], [1.93385, 7.9151, 1.819629], [1.93486, 5.249562, 2.767173], [-0.024021, 6.96326, 3.366035], [-0.01372, 4.347566, 4.586279], [-0.00415, 7.104991, 14.124251], [1.957143, 8.8525, 13.598567], [5.843249, 6.178428, 12.600822], [-0.004509, 7.987897, 11.671222], [-0.005298, 5.348016, 10.887527], [5.855744, 7.104818, 9.983424], [-0.006564, 8.861173, 9.080421], [-0.007647, 6.228086, 8.286034], [1.946948, 8.031109, 7.362666], [5.852625, 5.367078, 6.385084], [-0.009178, 7.082631, 5.811832]]}, "relaxed_by_dft_angstrom": {"symbols": ["Pd", "Pd", "Pd", "Pd", "Pd", "Pd", "Pd", "Pd", "Pd", "Pd", "Pd", "Pd", "Pd", "Pd", "Pd", "Pd", "Pd", "Pd", "Pd", "Pd", "Pd", "Pd", "Pd", "Pd", "Pd", "Pd", "Pd", "Pd", "Pd", "Pd", "Pd", "Pd", "Pd", "Pd", "Pd", "Pd", "Pd", "Pd", "Pd", "Pd", "Pd", "Pd", "Pd", "Pd", "Pd", "Pd", "Pd", "Pd", "Pd", "Pd", "Pd", "Pd", "Pd", "Pd", "Pd", "Pd", "Pd", "Pd", "Pd", "Pd", "Pd", "Pd", "Pd", "Pd", "Pd", "Pd", "Pd", "Bi", "Pd", "Pd", "Pd", "Pd", "Pd", "Pd", "Pd", "Pd", "Pd", "Pd", "Pd", "Pd", "Pd", "Pd", "Pd", "Pd", "Pd", "Pd", "Pd", "Pd"], "cell": [[7.8162, 0.0, 0.0], [0.0, 8.738777, 0.0], [-1.921483, 1.092347, 19.982565]], "positions": [[0.002192, 1.170107, 15.439188], [1.986068, 2.859369, 16.672492], [0.008116, 4.553858, 17.280531], [0.009074, 1.937541, 18.25423], [1.958181, 3.723852, 19.176781], [5.867771, 1.095449, 20.034797], [1.932373, 1.733109, 0.887226], [3.880001, 3.537196, 1.811602], [3.888522, 0.872931, 2.775603], [1.934699, 2.586207, 3.368165], [1.941465, 8.709379, 4.583919], [1.969242, 2.758971, 14.203725], [3.905499, 4.47422, 13.564974], [-0.00386, 1.801619, 12.640686], [1.943225, 3.592385, 11.704896], [1.949383, 0.972101, 10.882443], [-0.006057, 2.728492, 10.000974], [1.943089, 4.493869, 9.099667], [1.947142, 1.868225, 8.288685], [3.89987, 3.666658, 7.374328], [-0.010045, 1.002968, 6.359547], [1.945227, 2.720267, 5.817901], [2.002993, 5.429561, 15.411989], [3.916489, 7.218729, 16.635531], [1.997128, 8.977217, 17.314593], [1.991083, 6.279921, 18.259781], [3.918726, 8.085749, 19.166404], [0.010702, 5.454675, 20.02856], [3.890816, 6.104835, 0.885719], [5.842526, 7.909096, 1.800362], [5.843279, 5.238924, 2.773776], [3.892278, 6.958601, 3.362907], [3.892966, 4.34775, 4.586043], [3.904872, 7.133777, 14.176992], [5.847348, 8.854694, 13.587776], [1.962085, 6.173189, 12.606676], [3.902844, 7.969247, 11.687027], [3.902257, 5.333298, 10.868857], [1.948184, 7.104466, 9.985776], [3.901599, 8.867827, 9.086644], [3.900861, 6.236353, 8.287287], [5.852779, 8.038242, 7.363231], [1.944045, 5.369921, 6.376707], [3.899925, 7.085227, 5.814994], [3.910752, 1.092303, 15.436283], [5.847749, 2.859914, 16.672578], [3.916045, 4.574854, 17.317974], [3.917673, 1.945796, 18.282915], [5.878597, 3.7244, 19.176728], [1.970034, 1.095264, 20.035202], [5.841254, 1.742632, 0.894237], [-0.012067, 3.536987, 1.812337], [-0.018115, 0.872736, 2.777769], [5.841897, 2.587845, 3.366979], [5.847118, 8.714218, 4.578379], [5.840608, 2.758545, 14.203813], [-0.002785, 4.459383, 13.605964], [3.903929, 1.811218, 12.618432], [5.862899, 3.592589, 11.704978], [5.855801, 0.972066, 10.882873], [3.90201, 2.731009, 9.995094], [5.859474, 4.494256, 9.099617], [5.855005, 1.868521, 8.288737], [-0.008033, 3.665211, 7.37509], [3.899436, 1.002785, 6.364669], [5.853606, 2.722642, 5.817448], [5.817935, 5.429488, 15.410594], [0.010564, 7.242052, 16.648474], [5.835596, 8.976521, 17.313136], [5.844351, 6.280329, 18.257938], [0.010253, 8.10513, 19.202148], [3.919413, 5.447785, 20.054263], [-0.024981, 6.104743, 0.886126], [1.933288, 7.913185, 1.814799], [1.93537, 5.245175, 2.77319], [-0.023631, 6.958006, 3.364632], [-0.012296, 4.346917, 4.585197], [-0.004623, 7.131975, 14.130519], [1.96248, 8.853943, 13.587939], [5.845837, 6.173735, 12.605369], [-0.005261, 7.983099, 11.664974], [-0.005135, 5.340951, 10.894586], [5.855717, 7.10441, 9.985353], [-0.007088, 8.869999, 9.07443], [-0.007057, 6.236928, 8.291108], [1.947096, 8.037758, 7.364183], [5.85381, 5.369951, 6.375818], [-0.009169, 7.085506, 5.816607]]}}, {"cell": "Σ5(210) tilt boundary with one Bi", "site": "in place of one Pd, 0.1 Å from site 4, 12 neighbours at 2.86–2.98 Å and the next at 3.91", "energy_from_the_grain_eV": -0.505, "k_mesh": [4, 4, 2], "energy_eV": -620163.0564931477, "stress_GPa": [[1.4906, -0.0034, 0.0483], [-0.0034, 1.3017, -0.0249], [0.0483, -0.0249, -1.5341]], "total_site_moment_bohr_magnetons": 0.0, "start_made_by": "relaxation in the learned potential PET-OMat", "start_angstrom": {"symbols": ["Pd", "Pd", "Pd", "Pd", "Pd", "Pd", "Pd", "Pd", "Pd", "Pd", "Pd", "Pd", "Pd", "Pd", "Pd", "Pd", "Pd", "Pd", "Pd", "Pd", "Pd", "Pd", "Pd", "Pd", "Pd", "Pd", "Pd", "Pd", "Pd", "Pd", "Pd", "Pd", "Pd", "Pd", "Pd", "Pd", "Pd", "Pd", "Pd", "Pd", "Pd", "Pd", "Pd", "Pd", "Pd", "Pd", "Pd", "Pd", "Pd", "Pd", "Pd", "Pd", "Pd", "Pd", "Pd", "Pd", "Pd", "Pd", "Pd", "Pd", "Pd", "Pd", "Pd", "Pd", "Pd", "Pd", "Bi", "Pd", "Pd", "Pd", "Pd", "Pd", "Pd", "Pd", "Pd", "Pd", "Pd", "Pd", "Pd", "Pd", "Pd", "Pd", "Pd", "Pd", "Pd", "Pd", "Pd", "Pd"], "cell": [[7.8162, 0.0, 0.0], [0.0, 8.738777, 0.0], [-1.921483, 1.092347, 19.982565]], "positions": [[0.001536, 1.092629, 15.442266], [1.962243, 2.821086, 16.670436], [0.021166, 4.532213, 17.327767], [0.012508, 1.869272, 18.260406], [1.964992, 3.66227, 19.187161], [5.873564, 1.040637, 20.016877], [1.927978, 1.69138, 0.887115], [3.888598, 3.498197, 1.806117], [3.889331, 0.840615, 2.752927], [1.934041, 2.557512, 3.364752], [1.939638, 8.714457, 4.574625], [1.950535, 2.802326, 14.21178], [3.891497, 4.513536, 13.565759], [-0.001359, 1.852443, 12.622558], [1.949588, 3.636255, 11.694538], [1.948805, 1.017068, 10.875429], [-0.010231, 2.766319, 9.98913], [1.947645, 4.519929, 9.092227], [1.946757, 1.893964, 8.283032], [3.89917, 3.693423, 7.365141], [-0.01026, 1.033334, 6.368827], [1.943392, 2.748248, 5.80867], [1.956727, 5.486345, 15.442379], [3.876693, 7.205583, 16.688281], [1.963346, 8.939451, 17.308621], [1.963738, 6.238468, 18.277225], [3.914936, 8.042279, 19.182809], [0.012726, 5.41192, 20.039107], [3.887822, 6.064526, 0.891894], [5.843514, 7.868804, 1.80374], [5.842884, 5.2108, 2.765656], [3.888037, 6.931457, 3.365843], [3.893105, 4.342101, 4.57845], [3.862411, 7.1913, 14.187832], [5.859651, 8.861533, 13.593218], [1.950384, 6.222178, 12.60443], [3.899623, 8.018507, 11.692172], [3.901173, 5.384398, 10.868252], [1.948343, 7.140692, 9.983179], [3.901696, 8.893663, 9.08801], [3.899116, 6.263282, 8.277269], [5.852328, 8.067552, 7.356219], [1.943619, 5.400523, 6.371717], [3.896717, 7.117109, 5.80726], [3.912159, 1.093196, 15.442142], [5.870755, 2.762946, 16.691434], [3.903797, 4.531445, 17.328302], [3.914507, 1.869505, 18.260448], [5.873222, 3.670128, 19.179188], [1.966079, 1.043854, 20.029766], [5.847328, 1.691343, 0.887808], [-0.020101, 3.501676, 1.805979], [-0.018976, 0.839385, 2.753025], [5.843252, 2.557708, 3.36578], [5.847241, 8.712938, 4.573597], [5.858694, 2.747106, 14.190372], [0.011186, 4.513317, 13.564848], [3.902026, 1.852579, 12.623229], [5.857306, 3.644963, 11.700752], [5.857109, 1.014603, 10.885563], [3.906779, 2.765993, 9.989472], [5.855188, 4.523763, 9.091159], [5.854958, 1.892737, 8.283385], [-0.008975, 3.693366, 7.365378], [3.897495, 1.032825, 6.36873], [5.851071, 2.748287, 5.809418], [5.865656, 5.418609, 15.440111], [0.050673, 7.207294, 16.689601], [5.870382, 8.878775, 17.297235], [5.871937, 6.26101, 18.294985], [0.015763, 8.042375, 19.183508], [3.918841, 5.411932, 20.038853], [-0.020292, 6.070274, 0.90113], [1.93264, 7.869384, 1.803505], [1.935633, 5.210669, 2.764996], [-0.0192, 6.930875, 3.372736], [-0.014505, 4.340768, 4.578157], [0.038025, 7.190452, 14.1888], [1.950869, 8.923078, 13.581452], [5.857518, 6.244714, 12.587136], [-0.000886, 8.017694, 11.692665], [-0.003683, 5.383891, 10.868987], [5.856369, 7.145786, 9.973342], [-0.007307, 8.893311, 9.087713], [-0.005792, 6.262886, 8.278672], [1.945763, 8.066648, 7.360892], [5.852074, 5.400906, 6.372592], [-0.009976, 7.118259, 5.811502]]}, "relaxed_by_dft_angstrom": {"symbols": ["Pd", "Pd", "Pd", "Pd", "Pd", "Pd", "Pd", "Pd", "Pd", "Pd", "Pd", "Pd", "Pd", "Pd", "Pd", "Pd", "Pd", "Pd", "Pd", "Pd", "Pd", "Pd", "Pd", "Pd", "Pd", "Pd", "Pd", "Pd", "Pd", "Pd", "Pd", "Pd", "Pd", "Pd", "Pd", "Pd", "Pd", "Pd", "Pd", "Pd", "Pd", "Pd", "Pd", "Pd", "Pd", "Pd", "Pd", "Pd", "Pd", "Pd", "Pd", "Pd", "Pd", "Pd", "Pd", "Pd", "Pd", "Pd", "Pd", "Pd", "Pd", "Pd", "Pd", "Pd", "Pd", "Pd", "Bi", "Pd", "Pd", "Pd", "Pd", "Pd", "Pd", "Pd", "Pd", "Pd", "Pd", "Pd", "Pd", "Pd", "Pd", "Pd", "Pd", "Pd", "Pd", "Pd", "Pd", "Pd"], "cell": [[7.8162, 0.0, 0.0], [0.0, 8.738777, 0.0], [-1.921483, 1.092347, 19.982565]], "positions": [[0.001269, 1.08808, 15.443099], [1.96315, 2.814588, 16.67051], [0.026336, 4.534318, 17.331347], [0.013398, 1.872202, 18.260307], [1.964495, 3.665166, 19.187223], [5.873181, 1.042489, 20.020321], [1.928243, 1.690111, 0.888303], [3.888483, 3.495728, 1.807465], [3.889921, 0.836628, 2.764669], [1.932244, 2.552724, 3.36507], [1.939495, 8.711514, 4.573589], [1.950112, 2.791037, 14.207586], [3.883853, 4.511173, 13.566186], [-0.000887, 1.848013, 12.62269], [1.948792, 3.632619, 11.689859], [1.948152, 1.010668, 10.881298], [-0.009739, 2.766801, 9.988995], [1.947032, 4.529445, 9.088868], [1.946896, 1.902879, 8.286113], [3.900047, 3.702028, 7.366299], [-0.009313, 1.036627, 6.358482], [1.944707, 2.754171, 5.813073], [1.956301, 5.475674, 15.441777], [3.889387, 7.203201, 16.684255], [1.96302, 8.928729, 17.304399], [1.964072, 6.243154, 18.275319], [3.916036, 8.043966, 19.178863], [0.014859, 5.412728, 20.04104], [3.887967, 6.06452, 0.889509], [5.841684, 7.867541, 1.803335], [5.842621, 5.206832, 2.772995], [3.88848, 6.926447, 3.365438], [3.893282, 4.339829, 4.576403], [3.872846, 7.185473, 14.185382], [5.858737, 8.870974, 13.589469], [1.949523, 6.221919, 12.603119], [3.900856, 8.012797, 11.691176], [3.89977, 5.378262, 10.869038], [1.947578, 7.142756, 9.986174], [3.900307, 8.90342, 9.086633], [3.899229, 6.272673, 8.281051], [5.853396, 8.072584, 7.363777], [1.944585, 5.405168, 6.361285], [3.898437, 7.122693, 5.811566], [3.912023, 1.088182, 15.443159], [5.872038, 2.777345, 16.685957], [3.899028, 4.533606, 17.331636], [3.914279, 1.872296, 18.259996], [5.873073, 3.670262, 19.181698], [1.965562, 1.044732, 20.028856], [5.846098, 1.690255, 0.888131], [-0.020083, 3.501985, 1.806951], [-0.0188, 0.833785, 2.761172], [5.844977, 2.55303, 3.365278], [5.849109, 8.709744, 4.574761], [5.857971, 2.757378, 14.189388], [0.017705, 4.510493, 13.565109], [3.900045, 1.848432, 12.622504], [5.856544, 3.637509, 11.693488], [5.856418, 1.009852, 10.886706], [3.904987, 2.766926, 9.989195], [5.85501, 4.533425, 9.085955], [5.854653, 1.901237, 8.286023], [-0.008942, 3.701951, 7.366643], [3.898381, 1.036183, 6.356321], [5.853177, 2.753368, 5.813156], [5.864811, 5.405265, 15.438419], [0.038729, 7.204367, 16.685611], [5.870942, 8.892296, 17.30491], [5.872452, 6.257318, 18.296461], [0.013695, 8.044233, 19.179761], [3.91595, 5.412691, 20.040919], [-0.021391, 6.069341, 0.896804], [1.935028, 7.86721, 1.802806], [1.936662, 5.20678, 2.770946], [-0.019058, 6.924597, 3.367824], [-0.012872, 4.342885, 4.578971], [0.026174, 7.184444, 14.186501], [1.950531, 8.908709, 13.593227], [5.85706, 6.234244, 12.586925], [-0.003684, 8.012334, 11.691493], [-0.003396, 5.377613, 10.869642], [5.855842, 7.145846, 9.979202], [-0.00603, 8.903325, 9.086713], [-0.00577, 6.272694, 8.281484], [1.946178, 8.073823, 7.364615], [5.852739, 5.405707, 6.357407], [-0.008358, 7.124789, 5.81337]]}}, {"cell": "Σ5(210) tilt boundary with one Bi", "site": "in place of one Pd, 0.2 Å from site 5, 11 neighbours at 2.72–3.03 Å and the next at 3.53", "energy_from_the_grain_eV": -0.373, "k_mesh": [4, 4, 2], "energy_eV": -620162.9331737218, "stress_GPa": [[1.4064, -0.0044, 0.0562], [-0.0044, 1.1779, 0.0117], [0.0562, 0.0117, -1.3137]], "total_site_moment_bohr_magnetons": 0.0, "start_made_by": "relaxation in the learned potential PET-OMat", "start_angstrom": {"symbols": ["Pd", "Pd", "Pd", "Pd", "Pd", "Pd", "Pd", "Pd", "Pd", "Pd", "Pd", "Pd", "Pd", "Pd", "Pd", "Pd", "Pd", "Pd", "Pd", "Pd", "Pd", "Pd", "Pd", "Pd", "Pd", "Pd", "Pd", "Pd", "Pd", "Pd", "Pd", "Pd", "Pd", "Pd", "Pd", "Pd", "Pd", "Pd", "Pd", "Pd", "Pd", "Pd", "Pd", "Pd", "Pd", "Pd", "Pd", "Pd", "Pd", "Pd", "Pd", "Pd", "Pd", "Pd", "Pd", "Pd", "Pd", "Pd", "Pd", "Pd", "Pd", "Pd", "Pd", "Pd", "Pd", "Pd", "Pd", "Pd", "Bi", "Pd", "Pd", "Pd", "Pd", "Pd", "Pd", "Pd", "Pd", "Pd", "Pd", "Pd", "Pd", "Pd", "Pd", "Pd", "Pd", "Pd", "Pd", "Pd"], "cell": [[7.8162, 0.0, 0.0], [0.0, 8.738777, 0.0], [-1.921483, 1.092347, 19.982565]], "positions": [[0.085416, 1.126465, 15.392758], [1.961405, 2.822919, 16.662717], [0.035746, 4.533032, 17.315204], [0.013087, 1.877725, 18.25224], [1.964849, 3.651636, 19.188917], [5.873102, 1.009214, 20.023135], [1.932869, 1.660464, 0.891115], [3.888543, 3.465551, 1.8125], [3.889403, 0.802743, 2.751536], [1.938254, 2.52284, 3.373583], [1.94316, 8.696282, 4.58109], [1.951608, 2.840609, 14.186329], [3.927887, 4.53393, 13.602817], [-0.002232, 1.874838, 12.620902], [1.94988, 3.664803, 11.703095], [1.948915, 1.040785, 10.876767], [-0.007577, 2.791734, 9.994473], [1.947611, 4.541363, 9.103673], [1.946752, 1.912375, 8.286366], [3.898976, 3.711578, 7.371237], [-0.010243, 1.045818, 6.368345], [1.943022, 2.763019, 5.813474], [1.956107, 5.438942, 15.422109], [3.843167, 7.131727, 16.656051], [1.962301, 8.908131, 17.307632], [1.962749, 6.215259, 18.302471], [3.904983, 8.011481, 19.180001], [0.003198, 5.383886, 20.046642], [3.887584, 6.030973, 0.911352], [5.844352, 7.832753, 1.805334], [5.845593, 5.176552, 2.771009], [3.888609, 6.898763, 3.38113], [3.89332, 4.331887, 4.58421], [3.898212, 7.185094, 14.18286], [5.860371, 8.899672, 13.592813], [1.950445, 6.225117, 12.630321], [3.906364, 8.035923, 11.695436], [3.904319, 5.405979, 10.894605], [1.948052, 7.157831, 9.999427], [3.902137, 8.912539, 9.095405], [3.899988, 6.278904, 8.296419], [5.854624, 8.080331, 7.370972], [1.943625, 5.415478, 6.379742], [3.897337, 7.129554, 5.822471], [3.826597, 1.126331, 15.390908], [5.872337, 2.923012, 16.659444], [3.889125, 4.531418, 17.314381], [3.913525, 1.878425, 18.251295], [5.873096, 3.641258, 19.190123], [1.96609, 1.017193, 20.025485], [5.84246, 1.660541, 0.891427], [-0.020061, 3.465268, 1.818116], [-0.018611, 0.807506, 2.76764], [5.839118, 2.522706, 3.374331], [5.844006, 8.69519, 4.580372], [5.858812, 2.794127, 14.19598], [-0.023907, 4.53322, 13.603119], [3.903305, 1.874565, 12.620579], [5.858029, 3.665534, 11.707454], [5.857413, 1.039985, 10.882961], [3.90465, 2.791512, 9.99455], [5.855854, 4.542186, 9.102882], [5.855231, 1.912221, 8.286112], [-0.008549, 3.710415, 7.371802], [3.897749, 1.046933, 6.373885], [5.851258, 2.762813, 5.813907], [5.865298, 5.524281, 15.442357], [0.078891, 7.135272, 16.657656], [5.867254, 8.907101, 17.070247], [5.870683, 6.196894, 18.25291], [0.025103, 8.011419, 19.180926], [3.927793, 5.38382, 20.046225], [-0.020472, 6.03439, 0.888479], [1.931873, 7.833174, 1.805322], [1.93321, 5.176884, 2.770703], [-0.019417, 6.897876, 3.374075], [-0.014461, 4.328789, 4.58494], [0.004181, 7.184432, 14.18444], [1.950898, 8.899635, 13.550204], [5.85911, 6.244597, 12.628723], [-0.006592, 8.035773, 11.696254], [-0.005675, 5.405553, 10.894309], [5.857491, 7.158372, 9.995406], [-0.007344, 8.913001, 9.095043], [-0.006129, 6.279024, 8.29394], [1.943802, 8.080249, 7.372427], [5.852251, 5.415075, 6.381226], [-0.010827, 7.1284, 5.816222]]}, "relaxed_by_dft_angstrom": {"symbols": ["Pd", "Pd", "Pd", "Pd", "Pd", "Pd", "Pd", "Pd", "Pd", "Pd", "Pd", "Pd", "Pd", "Pd", "Pd", "Pd", "Pd", "Pd", "Pd", "Pd", "Pd", "Pd", "Pd", "Pd", "Pd", "Pd", "Pd", "Pd", "Pd", "Pd", "Pd", "Pd", "Pd", "Pd", "Pd", "Pd", "Pd", "Pd", "Pd", "Pd", "Pd", "Pd", "Pd", "Pd", "Pd", "Pd", "Pd", "Pd", "Pd", "Pd", "Pd", "Pd", "Pd", "Pd", "Pd", "Pd", "Pd", "Pd", "Pd", "Pd", "Pd", "Pd", "Pd", "Pd", "Pd", "Pd", "Pd", "Pd", "Bi", "Pd", "Pd", "Pd", "Pd", "Pd", "Pd", "Pd", "Pd", "Pd", "Pd", "Pd", "Pd", "Pd", "Pd", "Pd", "Pd", "Pd", "Pd", "Pd"], "cell": [[7.8162, 0.0, 0.0], [0.0, 8.738777, 0.0], [-1.921483, 1.092347, 19.982565]], "positions": [[0.06679, 1.13141, 15.392025], [1.96225, 2.817667, 16.660431], [0.040818, 4.531218, 17.320898], [0.014818, 1.875065, 18.246935], [1.964407, 3.654532, 19.185124], [5.873118, 1.007004, 20.019781], [1.932552, 1.65803, 0.883983], [3.888159, 3.463131, 1.813071], [3.889594, 0.800127, 2.75633], [1.934502, 2.515502, 3.368329], [1.943229, 8.695754, 4.578988], [1.951739, 2.839385, 14.182128], [3.925047, 4.531146, 13.615311], [0.002423, 1.868341, 12.618398], [1.948813, 3.660005, 11.697135], [1.948833, 1.03208, 10.877822], [-0.008035, 2.791253, 9.994924], [1.947247, 4.551976, 9.099979], [1.946709, 1.924081, 8.289273], [3.900387, 3.718912, 7.372436], [-0.009363, 1.049655, 6.358986], [1.943419, 2.766011, 5.814937], [1.956981, 5.44589, 15.427377], [3.864947, 7.132591, 16.657548], [1.962085, 8.900193, 17.305042], [1.963125, 6.223849, 18.296793], [3.901126, 8.012322, 19.180755], [0.006147, 5.385519, 20.047499], [3.887042, 6.032401, 0.912311], [5.844169, 7.832651, 1.808192], [5.843825, 5.172925, 2.779276], [3.888892, 6.892642, 3.382067], [3.894266, 4.32274, 4.582365], [3.902599, 7.189066, 14.184185], [5.859665, 8.898734, 13.570072], [1.949952, 6.21932, 12.633929], [3.89999, 8.026918, 11.692907], [3.905126, 5.396433, 10.899355], [1.947595, 7.155036, 10.000006], [3.901151, 8.92213, 9.091743], [3.901325, 6.288044, 8.300129], [5.85477, 8.089512, 7.374584], [1.944955, 5.418064, 6.367118], [3.898613, 7.136702, 5.827077], [3.845783, 1.130625, 15.390767], [5.871608, 2.92876, 16.655594], [3.883947, 4.530533, 17.320233], [3.912022, 1.875047, 18.246289], [5.8726, 3.647624, 19.188525], [1.965054, 1.019422, 20.026028], [5.84143, 1.657694, 0.883823], [-0.019996, 3.468843, 1.816763], [-0.018876, 0.800531, 2.765856], [5.842435, 2.51583, 3.367976], [5.845344, 8.695981, 4.579315], [5.858749, 2.789304, 14.186288], [-0.02146, 4.53069, 13.615557], [3.898191, 1.868105, 12.617861], [5.857712, 3.655431, 11.704085], [5.856651, 1.030781, 10.882247], [3.904163, 2.791408, 9.994651], [5.855466, 4.552997, 9.101178], [5.855429, 1.923665, 8.288822], [-0.008896, 3.719364, 7.373478], [3.898422, 1.051398, 6.361032], [5.854374, 2.765557, 5.814136], [5.864491, 5.501045, 15.440208], [0.05922, 7.133724, 16.657956], [5.868463, 8.919037, 17.101577], [5.871222, 6.199508, 18.259784], [0.027802, 8.012431, 19.181346], [3.923708, 5.38534, 20.047296], [-0.020997, 6.036723, 0.888887], [1.932134, 7.833127, 1.808432], [1.935322, 5.172931, 2.779298], [-0.019668, 6.889902, 3.374696], [-0.0136, 4.326766, 4.583436], [-0.001334, 7.188562, 14.184692], [1.951122, 8.896337, 13.566613], [5.858454, 6.234358, 12.631498], [-0.002035, 8.027099, 11.693417], [-0.007779, 5.396983, 10.898317], [5.856374, 7.159552, 9.999438], [-0.006562, 8.922433, 9.092509], [-0.007623, 6.288712, 8.297493], [1.944546, 8.088828, 7.375293], [5.852218, 5.418276, 6.367884], [-0.009113, 7.135642, 5.821346]]}}, {"cell": "clean Σ9(221) tilt boundary", "k_mesh": [4, 4, 2], "energy_eV": -670623.1949823946, "stress_GPa": [[1.4037, -0.0, 0.0], [-0.0, 0.1951, 0.0384], [0.0, 0.0384, -0.5038]], "total_site_moment_bohr_magnetons": 0.0, "start_made_by": "relaxation in the learned potential PET-OMat", "start_angstrom": {"symbols": ["Pd", "Pd", "Pd", "Pd", "Pd", "Pd", "Pd", "Pd", "Pd", "Pd", "Pd", "Pd", "Pd", "Pd", "Pd", "Pd", "Pd", "Pd", "Pd", "Pd", "Pd", "Pd", "Pd", "Pd", "Pd", "Pd", "Pd", "Pd", "Pd", "Pd", "Pd", "Pd", "Pd", "Pd", "Pd", "Pd", "Pd", "Pd", "Pd", "Pd", "Pd", "Pd", "Pd", "Pd", "Pd", "Pd", "Pd", "Pd", "Pd", "Pd", "Pd", "Pd", "Pd", "Pd", "Pd", "Pd", "Pd", "Pd", "Pd", "Pd", "Pd", "Pd", "Pd", "Pd", "Pd", "Pd", "Pd", "Pd", "Pd", "Pd", "Pd", "Pd", "Pd", "Pd", "Pd", "Pd", "Pd", "Pd", "Pd", "Pd", "Pd", "Pd", "Pd", "Pd", "Pd", "Pd", "Pd", "Pd", "Pd", "Pd", "Pd", "Pd", "Pd", "Pd", "Pd", "Pd"], "cell": [[8.290332, -0.0, -0.0], [0.0, 8.290332, -0.0], [-0.0, -0.829033, 21.45435]], "positions": [[0.69527, 4.89909, 16.166344], [2.076992, 0.810396, 17.327598], [0.69527, 3.049759, 17.936848], [2.076992, 5.432188, 18.452861], [0.69527, -0.615009, 19.150473], [2.076992, 1.679706, 19.903802], [0.69527, 4.024888, 20.475578], [2.076992, 6.334565, 21.094363], [0.69527, 1.134048, 0.386601], [2.076992, 3.443725, 1.005386], [0.69527, 5.788907, 1.577162], [2.076992, 8.083622, 2.330491], [0.69527, 2.036425, 3.028103], [2.076992, 4.418855, 3.544117], [0.69527, 6.658217, 4.153366], [2.076992, 2.569524, 5.31462], [2.076992, 7.167087, 15.620691], [0.69527, 1.235042, 15.027738], [2.076992, 3.478372, 14.340976], [0.69527, 5.801239, 13.632337], [2.076992, -0.168265, 13.031997], [0.69527, 2.124905, 12.386437], [2.076992, 4.421318, 11.703993], [0.69527, 6.730437, 11.05559], [2.076992, 0.738176, 10.425375], [0.69527, 3.047296, 9.776971], [2.076992, 5.343708, 9.094527], [0.69527, 7.636878, 8.448967], [2.076992, 1.667375, 7.848627], [0.69527, 3.990242, 7.139988], [2.076992, 6.233572, 6.453226], [0.69527, 0.301526, 5.860273], [3.458714, 4.89909, 16.166344], [4.840436, 0.810396, 17.327598], [3.458714, 3.049759, 17.936848], [4.840436, 5.432188, 18.452861], [3.458714, -0.615009, 19.150473], [4.840436, 1.679706, 19.903802], [3.458714, 4.024888, 20.475578], [4.840436, 6.334565, 21.094363], [3.458714, 1.134048, 0.386601], [4.840436, 3.443725, 1.005386], [3.458714, 5.788907, 1.577162], [4.840436, 8.083622, 2.330491], [3.458714, 2.036425, 3.028103], [4.840436, 4.418855, 3.544117], [3.458714, 6.658217, 4.153366], [4.840436, 2.569524, 5.31462], [4.840436, 7.167087, 15.620691], [3.458714, 1.235042, 15.027738], [4.840436, 3.478372, 14.340976], [3.458714, 5.801239, 13.632337], [4.840436, -0.168265, 13.031997], [3.458714, 2.124905, 12.386437], [4.840436, 4.421318, 11.703993], [3.458714, 6.730437, 11.05559], [4.840436, 0.738176, 10.425375], [3.458714, 3.047296, 9.776971], [4.840436, 5.343708, 9.094527], [3.458714, 7.636878, 8.448967], [4.840436, 1.667375, 7.848627], [3.458714, 3.990242, 7.139988], [4.840436, 6.233572, 6.453226], [3.458714, 0.301526, 5.860273], [6.222158, 4.89909, 16.166344], [7.60388, 0.810396, 17.327598], [6.222158, 3.049759, 17.936848], [7.60388, 5.432188, 18.452861], [6.222158, -0.615009, 19.150473], [7.60388, 1.679706, 19.903802], [6.222158, 4.024888, 20.475578], [7.60388, 6.334565, 21.094363], [6.222158, 1.134048, 0.386601], [7.60388, 3.443725, 1.005386], [6.222158, 5.788907, 1.577162], [7.60388, 8.083622, 2.330491], [6.222158, 2.036425, 3.028103], [7.60388, 4.418855, 3.544117], [6.222158, 6.658217, 4.153366], [7.60388, 2.569524, 5.31462], [7.60388, 7.167087, 15.620691], [6.222158, 1.235042, 15.027738], [7.60388, 3.478372, 14.340976], [6.222158, 5.801239, 13.632337], [7.60388, -0.168265, 13.031997], [6.222158, 2.124905, 12.386437], [7.60388, 4.421318, 11.703993], [6.222158, 6.730437, 11.05559], [7.60388, 0.738176, 10.425375], [6.222158, 3.047296, 9.776971], [7.60388, 5.343708, 9.094527], [6.222158, 7.636878, 8.448967], [7.60388, 1.667375, 7.848627], [6.222158, 3.990242, 7.139988], [7.60388, 6.233572, 6.453226], [6.222158, 0.301526, 5.860273]]}, "relaxed_by_dft_angstrom": {"symbols": ["Pd", "Pd", "Pd", "Pd", "Pd", "Pd", "Pd", "Pd", "Pd", "Pd", "Pd", "Pd", "Pd", "Pd", "Pd", "Pd", "Pd", "Pd", "Pd", "Pd", "Pd", "Pd", "Pd", "Pd", "Pd", "Pd", "Pd", "Pd", "Pd", "Pd", "Pd", "Pd", "Pd", "Pd", "Pd", "Pd", "Pd", "Pd", "Pd", "Pd", "Pd", "Pd", "Pd", "Pd", "Pd", "Pd", "Pd", "Pd", "Pd", "Pd", "Pd", "Pd", "Pd", "Pd", "Pd", "Pd", "Pd", "Pd", "Pd", "Pd", "Pd", "Pd", "Pd", "Pd", "Pd", "Pd", "Pd", "Pd", "Pd", "Pd", "Pd", "Pd", "Pd", "Pd", "Pd", "Pd", "Pd", "Pd", "Pd", "Pd", "Pd", "Pd", "Pd", "Pd", "Pd", "Pd", "Pd", "Pd", "Pd", "Pd", "Pd", "Pd", "Pd", "Pd", "Pd", "Pd"], "cell": [[8.290332, 0.0, 0.0], [0.0, 8.290332, 0.0], [0.0, -0.829033, 21.45435]], "positions": [[0.69527, 4.89909, 16.166344], [2.076992, 0.810396, 17.327598], [0.69527, 3.049759, 17.936848], [2.076992, 5.432188, 18.452861], [0.69527, -0.615009, 19.150473], [2.076992, 1.679706, 19.903802], [0.69527, 4.024888, 20.475578], [2.076992, 6.334565, 21.094363], [0.69527, 1.134048, 0.386601], [2.076992, 3.443725, 1.005386], [0.69527, 5.788907, 1.577162], [2.076992, 8.083622, 2.330491], [0.69527, 2.036425, 3.028103], [2.076992, 4.418855, 3.544117], [0.69527, 6.658217, 4.153366], [2.076992, 2.569524, 5.31462], [2.076992, 7.167087, 15.620691], [0.69527, 1.235042, 15.027738], [2.076992, 3.478372, 14.340976], [0.69527, 5.801239, 13.632337], [2.076992, -0.168265, 13.031997], [0.69527, 2.124905, 12.386437], [2.076992, 4.421318, 11.703993], [0.69527, 6.730437, 11.05559], [2.076992, 0.738176, 10.425375], [0.69527, 3.047296, 9.776971], [2.076992, 5.343708, 9.094527], [0.69527, 7.636878, 8.448967], [2.076992, 1.667375, 7.848627], [0.69527, 3.990242, 7.139988], [2.076992, 6.233572, 6.453226], [0.69527, 0.301526, 5.860273], [3.458714, 4.89909, 16.166344], [4.840436, 0.810396, 17.327598], [3.458714, 3.049759, 17.936848], [4.840436, 5.432188, 18.452861], [3.458714, -0.615009, 19.150473], [4.840436, 1.679706, 19.903802], [3.458714, 4.024888, 20.475578], [4.840436, 6.334565, 21.094363], [3.458714, 1.134048, 0.386601], [4.840436, 3.443725, 1.005386], [3.458714, 5.788907, 1.577162], [4.840436, 8.083622, 2.330491], [3.458714, 2.036425, 3.028103], [4.840436, 4.418855, 3.544117], [3.458714, 6.658217, 4.153366], [4.840436, 2.569524, 5.31462], [4.840436, 7.167087, 15.620691], [3.458714, 1.235042, 15.027738], [4.840436, 3.478372, 14.340976], [3.458714, 5.801239, 13.632337], [4.840436, -0.168265, 13.031997], [3.458714, 2.124905, 12.386437], [4.840436, 4.421318, 11.703993], [3.458714, 6.730437, 11.05559], [4.840436, 0.738176, 10.425375], [3.458714, 3.047296, 9.776971], [4.840436, 5.343708, 9.094527], [3.458714, 7.636878, 8.448967], [4.840436, 1.667375, 7.848627], [3.458714, 3.990242, 7.139988], [4.840436, 6.233572, 6.453226], [3.458714, 0.301526, 5.860273], [6.222158, 4.89909, 16.166344], [7.60388, 0.810396, 17.327598], [6.222158, 3.049759, 17.936848], [7.60388, 5.432188, 18.452861], [6.222158, -0.615009, 19.150473], [7.60388, 1.679706, 19.903802], [6.222158, 4.024888, 20.475578], [7.60388, 6.334565, 21.094363], [6.222158, 1.134048, 0.386601], [7.60388, 3.443725, 1.005386], [6.222158, 5.788907, 1.577162], [7.60388, 8.083622, 2.330491], [6.222158, 2.036425, 3.028103], [7.60388, 4.418855, 3.544117], [6.222158, 6.658217, 4.153366], [7.60388, 2.569524, 5.31462], [7.60388, 7.167087, 15.620691], [6.222158, 1.235042, 15.027738], [7.60388, 3.478372, 14.340976], [6.222158, 5.801239, 13.632337], [7.60388, -0.168265, 13.031997], [6.222158, 2.124905, 12.386437], [7.60388, 4.421318, 11.703993], [6.222158, 6.730437, 11.05559], [7.60388, 0.738176, 10.425375], [6.222158, 3.047296, 9.776971], [7.60388, 5.343708, 9.094527], [6.222158, 7.636878, 8.448967], [7.60388, 1.667375, 7.848627], [6.222158, 3.990242, 7.139988], [7.60388, 6.233572, 6.453226], [6.222158, 0.301526, 5.860273]]}}, {"cell": "Σ9(221) tilt boundary with one Bi", "site": "in place of one Pd, 0.0 Å from site 1, with like sites only 2.76 Å apart, 10 neighbours at 2.64–2.80 Å and the next at 3.79", "energy_from_the_grain_eV": -0.309, "k_mesh": [4, 4, 2], "energy_eV": -676049.9872662454, "stress_GPa": [[0.3312, -0.0, -0.0], [-0.0, -0.63, 0.1946], [-0.0, 0.1946, -1.6608]], "total_site_moment_bohr_magnetons": 0.0, "start_made_by": "relaxation in the learned potential PET-OMat", "start_angstrom": {"symbols": ["Bi", "Pd", "Pd", "Pd", "Pd", "Pd", "Pd", "Pd", "Pd", "Pd", "Pd", "Pd", "Pd", "Pd", "Pd", "Pd", "Pd", "Pd", "Pd", "Pd", "Pd", "Pd", "Pd", "Pd", "Pd", "Pd", "Pd", "Pd", "Pd", "Pd", "Pd", "Pd", "Pd", "Pd", "Pd", "Pd", "Pd", "Pd", "Pd", "Pd", "Pd", "Pd", "Pd", "Pd", "Pd", "Pd", "Pd", "Pd", "Pd", "Pd", "Pd", "Pd", "Pd", "Pd", "Pd", "Pd", "Pd", "Pd", "Pd", "Pd", "Pd", "Pd", "Pd", "Pd", "Pd", "Pd", "Pd", "Pd", "Pd", "Pd", "Pd", "Pd", "Pd", "Pd", "Pd", "Pd", "Pd", "Pd", "Pd", "Pd", "Pd", "Pd", "Pd", "Pd", "Pd", "Pd", "Pd", "Pd", "Pd", "Pd", "Pd", "Pd", "Pd", "Pd", "Pd", "Pd"], "cell": [[8.290332, 0.0, 0.0], [0.0, 8.290332, 0.0], [0.0, -0.829033, 21.45435]], "positions": [[0.696214, 4.916082, 16.194369], [2.080911, 0.794983, 17.349583], [0.696214, 3.009246, 18.013259], [2.107852, 5.413671, 18.522769], [0.696214, -0.623201, 19.182891], [2.085442, 1.654288, 19.947472], [0.696214, 4.004126, 20.530623], [2.076907, 6.322934, 21.131265], [0.696214, 1.118122, 0.42207], [2.079998, 3.422412, 1.038333], [0.696214, 5.777054, 1.606745], [2.078027, 8.069651, 2.359734], [0.696214, 2.018395, 3.056927], [2.078934, 4.409904, 3.556561], [0.696214, 6.640763, 4.170084], [2.078762, 2.579976, 5.326633], [2.101463, 7.210248, 15.580072], [0.696214, 1.249822, 15.026191], [2.093367, 3.490664, 14.29611], [0.696214, 5.838196, 13.574813], [2.082026, -0.131763, 13.008687], [0.696214, 2.144177, 12.360601], [2.080792, 4.442347, 11.675596], [0.696214, 6.760859, 11.022682], [2.07804, 0.759534, 10.402613], [0.696214, 3.067144, 9.759001], [2.078302, 5.363925, 9.08192], [0.696214, 7.657873, 8.427689], [2.078095, 1.680028, 7.837297], [0.696214, 4.007512, 7.134586], [2.078815, 6.247681, 6.457032], [0.696214, 0.311642, 5.841011], [3.494002, 4.908652, 16.169272], [4.84138, 0.79494, 17.34448], [3.467669, 3.033851, 17.959191], [4.84138, 5.418739, 18.486962], [3.463118, -0.621895, 19.180241], [4.84138, 1.659656, 19.933495], [3.46435, 3.996681, 20.509573], [4.84138, 6.316312, 21.117941], [3.462682, 1.11178, 0.4201], [4.84138, 3.417664, 1.036432], [3.460402, 5.773098, 1.595926], [4.84138, 8.065348, 2.35342], [3.460007, 2.01572, 3.056331], [4.84138, 4.408792, 3.55421], [3.460821, 6.641141, 4.166976], [4.84138, 2.579317, 5.326601], [4.84138, 7.197082, 15.596853], [3.46685, 1.281334, 15.037398], [4.84138, 3.50839, 14.300662], [3.464258, 5.82837, 13.609758], [4.84138, -0.135128, 13.022521], [3.466712, 2.139974, 12.354003], [4.84138, 4.443725, 11.680676], [3.459155, 6.755249, 11.040691], [4.84138, 0.749999, 10.401681], [3.46141, 3.063805, 9.75801], [4.84138, 5.3634, 9.087602], [3.459199, 7.653702, 8.436532], [4.84138, 1.676996, 7.837132], [3.46031, 4.007008, 7.136362], [4.84138, 6.247902, 6.459105], [3.459576, 0.309313, 5.84382], [6.188758, 4.908652, 16.169272], [7.60185, 0.794983, 17.349583], [6.215091, 3.033851, 17.959191], [7.574908, 5.413671, 18.522769], [6.219642, -0.621895, 19.180241], [7.597318, 1.654288, 19.947472], [6.21841, 3.996681, 20.509573], [7.605853, 6.322934, 21.131265], [6.220078, 1.11178, 0.4201], [7.602762, 3.422412, 1.038333], [6.222359, 5.773098, 1.595926], [7.604733, 8.069651, 2.359734], [6.222753, 2.01572, 3.056331], [7.603827, 4.409904, 3.556561], [6.22194, 6.641141, 4.166976], [7.603998, 2.579976, 5.326633], [7.581297, 7.210248, 15.580072], [6.21591, 1.281334, 15.037398], [7.589393, 3.490664, 14.29611], [6.218503, 5.82837, 13.609758], [7.600734, -0.131763, 13.008687], [6.216048, 2.139974, 12.354003], [7.601968, 4.442347, 11.675596], [6.223605, 6.755249, 11.040691], [7.604721, 0.759534, 10.402613], [6.22135, 3.063805, 9.75801], [7.604458, 5.363925, 9.08192], [6.223561, 7.653702, 8.436532], [7.604665, 1.680028, 7.837297], [6.22245, 4.007008, 7.136362], [7.603946, 6.247681, 6.457032], [6.223185, 0.309313, 5.84382]]}, "relaxed_by_dft_angstrom": {"symbols": ["Bi", "Pd", "Pd", "Pd", "Pd", "Pd", "Pd", "Pd", "Pd", "Pd", "Pd", "Pd", "Pd", "Pd", "Pd", "Pd", "Pd", "Pd", "Pd", "Pd", "Pd", "Pd", "Pd", "Pd", "Pd", "Pd", "Pd", "Pd", "Pd", "Pd", "Pd", "Pd", "Pd", "Pd", "Pd", "Pd", "Pd", "Pd", "Pd", "Pd", "Pd", "Pd", "Pd", "Pd", "Pd", "Pd", "Pd", "Pd", "Pd", "Pd", "Pd", "Pd", "Pd", "Pd", "Pd", "Pd", "Pd", "Pd", "Pd", "Pd", "Pd", "Pd", "Pd", "Pd", "Pd", "Pd", "Pd", "Pd", "Pd", "Pd", "Pd", "Pd", "Pd", "Pd", "Pd", "Pd", "Pd", "Pd", "Pd", "Pd", "Pd", "Pd", "Pd", "Pd", "Pd", "Pd", "Pd", "Pd", "Pd", "Pd", "Pd", "Pd", "Pd", "Pd", "Pd", "Pd"], "cell": [[8.290332, 0.0, 0.0], [0.0, 8.290332, 0.0], [0.0, -0.829033, 21.45435]], "positions": [[0.696214, 4.928589, 16.193377], [2.082286, 0.772092, 17.35487], [0.696214, 2.998689, 17.991474], [2.104571, 5.401953, 18.514983], [0.696214, -0.63277, 19.190456], [2.082593, 1.65321, 19.944908], [0.696214, 4.001325, 20.518482], [2.078326, 6.318454, 21.133435], [0.696214, 1.119499, 0.417133], [2.078938, 3.425831, 1.038031], [0.696214, 5.778625, 1.600242], [2.078765, 8.079673, 2.350673], [0.696214, 2.028495, 3.060699], [2.077886, 4.420776, 3.560577], [0.696214, 6.661568, 4.160654], [2.07936, 2.582805, 5.329534], [2.105534, 7.206267, 15.568636], [0.696214, 1.239774, 15.034266], [2.091092, 3.493058, 14.31401], [0.696214, 5.832926, 13.571997], [2.079945, -0.131946, 13.003975], [0.696214, 2.151218, 12.373938], [2.080559, 4.439922, 11.681069], [0.696214, 6.755042, 11.014929], [2.078284, 0.762683, 10.415726], [0.696214, 3.066121, 9.760578], [2.078413, 5.35949, 9.077802], [0.696214, 7.655328, 8.432166], [2.077389, 1.677762, 7.845605], [0.696214, 4.005683, 7.137051], [2.077737, 6.247088, 6.447292], [0.696214, 0.31594, 5.851589], [3.495947, 4.92243, 16.172297], [4.84138, 0.773798, 17.349534], [3.466554, 3.021253, 17.945684], [4.84138, 5.403758, 18.489731], [3.462271, -0.633212, 19.185026], [4.84138, 1.658449, 19.929701], [3.462315, 3.991543, 20.501534], [4.84138, 6.313409, 21.121176], [3.463984, 1.116312, 0.414909], [4.84138, 3.423006, 1.037768], [3.460688, 5.773724, 1.592483], [4.84138, 8.075057, 2.350355], [3.4595, 2.028624, 3.057788], [4.84138, 4.420607, 3.559077], [3.459674, 6.660853, 4.159041], [4.84138, 2.580718, 5.328292], [4.84138, 7.20167, 15.578035], [3.465245, 1.281255, 15.044642], [4.84138, 3.51472, 14.309659], [3.465991, 5.827958, 13.603253], [4.84138, -0.136186, 13.013856], [3.465413, 2.14712, 12.369822], [4.84138, 4.442062, 11.684484], [3.459006, 6.748871, 11.031474], [4.84138, 0.754241, 10.41403], [3.461014, 3.061382, 9.759907], [4.84138, 5.357143, 9.081004], [3.459134, 7.65031, 8.440461], [4.84138, 1.675612, 7.845162], [3.460425, 4.006441, 7.137602], [4.84138, 6.249303, 6.449538], [3.459919, 0.313048, 5.855252], [6.186813, 4.92243, 16.172297], [7.600474, 0.772092, 17.35487], [6.216206, 3.021253, 17.945684], [7.578189, 5.401953, 18.514983], [6.220489, -0.633212, 19.185026], [7.600168, 1.65321, 19.944908], [6.220446, 3.991543, 20.501534], [7.604434, 6.318454, 21.133435], [6.218776, 1.116312, 0.414909], [7.603822, 3.425831, 1.038031], [6.222072, 5.773724, 1.592483], [7.603996, 8.079673, 2.350673], [6.22326, 2.028624, 3.057788], [7.604874, 4.420776, 3.560577], [6.223087, 6.660853, 4.159041], [7.6034, 2.582805, 5.329534], [7.577226, 7.206267, 15.568636], [6.217515, 1.281255, 15.044642], [7.591668, 3.493058, 14.31401], [6.216769, 5.827958, 13.603253], [7.602815, -0.131946, 13.003975], [6.217348, 2.14712, 12.369822], [7.602201, 4.439922, 11.681069], [6.223755, 6.748871, 11.031474], [7.604476, 0.762683, 10.415726], [6.221747, 3.061382, 9.759907], [7.604347, 5.35949, 9.077802], [6.223626, 7.65031, 8.440461], [7.605371, 1.677762, 7.845605], [6.222335, 4.006441, 7.137602], [7.605023, 6.247088, 6.447292], [6.222841, 0.313048, 5.855252]]}}, {"cell": "Σ9(221) tilt boundary with one Bi", "site": "in place of one Pd, 0.1 Å from site 3, with like sites only 2.76 Å apart, 11 neighbours at 2.63–3.20 Å and the next at 3.76", "energy_from_the_grain_eV": -0.289, "k_mesh": [4, 4, 2], "energy_eV": -676049.9760654054, "stress_GPa": [[0.4566, -0.0, -0.0], [-0.0, -0.6681, -0.0171], [-0.0, -0.0171, -1.4746]], "total_site_moment_bohr_magnetons": 0.0, "start_made_by": "relaxation in the learned potential PET-OMat", "start_angstrom": {"symbols": ["Pd", "Pd", "Pd", "Pd", "Pd", "Pd", "Pd", "Pd", "Pd", "Pd", "Pd", "Pd", "Pd", "Pd", "Pd", "Pd", "Pd", "Pd", "Pd", "Pd", "Pd", "Pd", "Pd", "Pd", "Pd", "Pd", "Pd", "Pd", "Pd", "Pd", "Pd", "Pd", "Pd", "Pd", "Pd", "Pd", "Pd", "Pd", "Pd", "Pd", "Pd", "Pd", "Pd", "Pd", "Pd", "Pd", "Pd", "Pd", "Pd", "Pd", "Pd", "Pd", "Pd", "Pd", "Pd", "Pd", "Pd", "Pd", "Pd", "Pd", "Pd", "Pd", "Pd", "Pd", "Pd", "Pd", "Pd", "Pd", "Pd", "Pd", "Pd", "Pd", "Pd", "Pd", "Pd", "Pd", "Pd", "Pd", "Pd", "Pd", "Bi", "Pd", "Pd", "Pd", "Pd", "Pd", "Pd", "Pd", "Pd", "Pd", "Pd", "Pd", "Pd", "Pd", "Pd", "Pd"], "cell": [[8.290332, 0.0, 0.0], [0.0, 8.290332, 0.0], [0.0, -0.829033, 21.45435]], "positions": [[0.731897, 4.761127, 16.14689], [2.082019, 0.848765, 17.345951], [0.710637, 3.075838, 18.044457], [2.082094, 5.480048, 18.428452], [0.695945, -0.584632, 19.167615], [2.084526, 1.694863, 19.945501], [0.700533, 4.061132, 20.517917], [2.079444, 6.359054, 21.1022], [0.697426, 1.148729, 0.417555], [2.079912, 3.461293, 1.027614], [0.696011, 5.812695, 1.594638], [2.078414, 8.096664, 2.349666], [0.696814, 2.046718, 3.045979], [2.078321, 4.429914, 3.553293], [0.696813, 6.662631, 4.16212], [2.077873, 2.579391, 5.317881], [2.097939, 7.150596, 15.650747], [0.71606, 1.269634, 15.032849], [2.099249, 3.466999, 14.261747], [0.707821, 5.780556, 13.616528], [2.077842, -0.176873, 13.036985], [0.697699, 2.100805, 12.355768], [2.082557, 4.411314, 11.668268], [0.695192, 6.729779, 11.057582], [2.076174, 0.724513, 10.404135], [0.695817, 3.037514, 9.758316], [2.0776, 5.344733, 9.086731], [0.695498, 7.633389, 8.44031], [2.076805, 1.662686, 7.834126], [0.696064, 3.995338, 7.138125], [2.077976, 6.237147, 6.451589], [0.696839, 0.308056, 5.852042], [3.459658, 4.842521, 16.132594], [4.837298, 0.848765, 17.345951], [3.459658, 3.080699, 17.977701], [4.837222, 5.480048, 18.428452], [3.459658, -0.584949, 19.163118], [4.83479, 1.694863, 19.945501], [3.459658, 4.056767, 20.486334], [4.839872, 6.359054, 21.1022], [3.459658, 1.144532, 0.411421], [4.839404, 3.461293, 1.027614], [3.459658, 5.807653, 1.583469], [4.840902, 8.096664, 2.349666], [3.459658, 2.046513, 3.041425], [4.840996, 4.429914, 3.553293], [3.459658, 6.660417, 4.157568], [4.841444, 2.579391, 5.317881], [4.821377, 7.150596, 15.650747], [3.459658, 1.231415, 15.022909], [4.820067, 3.466999, 14.261747], [3.459658, 5.806486, 13.615266], [4.841474, -0.176873, 13.036985], [3.459658, 2.096065, 12.340523], [4.836759, 4.411314, 11.668268], [3.459658, 6.730183, 11.044752], [4.843142, 0.724513, 10.404135], [3.459658, 3.034735, 9.746918], [4.841716, 5.344733, 9.086731], [3.459658, 7.634873, 8.43498], [4.842512, 1.662686, 7.834126], [3.459658, 3.995481, 7.133198], [4.84134, 6.237147, 6.451589], [3.459658, 0.308043, 5.847225], [6.187419, 4.761127, 16.14689], [7.604824, 0.918141, 17.361198], [6.208679, 3.075838, 18.044457], [7.604824, 5.437633, 18.463093], [6.223371, -0.584632, 19.167615], [7.604824, 1.697775, 19.966924], [6.218783, 4.061132, 20.517917], [7.604824, 6.36589, 21.107399], [6.22189, 1.148729, 0.417555], [7.604824, 3.464822, 1.042778], [6.223305, 5.812695, 1.594638], [7.604824, 8.099076, 2.354199], [6.222503, 2.046718, 3.045979], [7.604824, 4.431252, 3.564463], [6.222503, 6.662631, 4.16212], [7.604824, 2.57656, 5.322227], [7.604824, 7.096656, 15.788005], [6.203256, 1.269634, 15.032849], [7.604824, 3.46111, 14.282308], [6.211495, 5.780556, 13.616528], [7.604824, -0.1735, 13.060076], [6.221617, 2.100805, 12.355768], [7.604824, 4.409679, 11.681278], [6.224124, 6.729779, 11.057582], [7.604824, 0.725714, 10.408111], [6.223499, 3.037514, 9.758316], [7.604824, 5.344263, 9.094633], [6.223818, 7.633389, 8.44031], [7.604824, 1.663483, 7.837045], [6.223252, 3.995338, 7.138125], [7.604824, 6.236669, 6.454767], [6.222477, 0.308056, 5.852042]]}, "relaxed_by_dft_angstrom": {"symbols": ["Pd", "Pd", "Pd", "Pd", "Pd", "Pd", "Pd", "Pd", "Pd", "Pd", "Pd", "Pd", "Pd", "Pd", "Pd", "Pd", "Pd", "Pd", "Pd", "Pd", "Pd", "Pd", "Pd", "Pd", "Pd", "Pd", "Pd", "Pd", "Pd", "Pd", "Pd", "Pd", "Pd", "Pd", "Pd", "Pd", "Pd", "Pd", "Pd", "Pd", "Pd", "Pd", "Pd", "Pd", "Pd", "Pd", "Pd", "Pd", "Pd", "Pd", "Pd", "Pd", "Pd", "Pd", "Pd", "Pd", "Pd", "Pd", "Pd", "Pd", "Pd", "Pd", "Pd", "Pd", "Pd", "Pd", "Pd", "Pd", "Pd", "Pd", "Pd", "Pd", "Pd", "Pd", "Pd", "Pd", "Pd", "Pd", "Pd", "Pd", "Bi", "Pd", "Pd", "Pd", "Pd", "Pd", "Pd", "Pd", "Pd", "Pd", "Pd", "Pd", "Pd", "Pd", "Pd", "Pd"], "cell": [[8.290332, 0.0, 0.0], [0.0, 8.290332, 0.0], [0.0, -0.829033, 21.45435]], "positions": [[0.734943, 4.786817, 16.156508], [2.084398, 0.817562, 17.353809], [0.705374, 3.055973, 18.018012], [2.082691, 5.46131, 18.441964], [0.698146, -0.599815, 19.182139], [2.081599, 1.690613, 19.937587], [0.698842, 4.048774, 20.507241], [2.079784, 6.349354, 21.111679], [0.699161, 1.149305, 0.414764], [2.078542, 3.463127, 1.028927], [0.695676, 5.809475, 1.592278], [2.078802, 8.105243, 2.344361], [0.696576, 2.057259, 3.04835], [2.077623, 4.439353, 3.562606], [0.696756, 6.680935, 4.155192], [2.078267, 2.576601, 5.318877], [2.100026, 7.15477, 15.626523], [0.717323, 1.275952, 15.044118], [2.097257, 3.478496, 14.270967], [0.70794, 5.785086, 13.605185], [2.081747, -0.165718, 13.028044], [0.696585, 2.112251, 12.368943], [2.082445, 4.414909, 11.66725], [0.693436, 6.728339, 11.046826], [2.077087, 0.732635, 10.416032], [0.695456, 3.036081, 9.758035], [2.076733, 5.341165, 9.078938], [0.695873, 7.632461, 8.4457], [2.077037, 1.660953, 7.840897], [0.696, 3.992679, 7.137402], [2.077308, 6.237012, 6.442426], [0.695696, 0.310925, 5.86238], [3.459658, 4.853826, 16.140847], [4.834918, 0.817562, 17.353809], [3.459658, 3.062113, 17.964441], [4.836625, 5.46131, 18.441964], [3.459658, -0.598501, 19.175838], [4.837717, 1.690613, 19.937587], [3.459658, 4.045851, 20.485424], [4.839532, 6.349354, 21.111679], [3.459658, 1.14823, 0.406432], [4.840774, 3.463127, 1.028927], [3.459658, 5.805026, 1.586389], [4.840514, 8.105243, 2.344361], [3.459658, 2.05903, 3.041589], [4.841693, 4.439353, 3.562606], [3.459658, 6.678423, 4.151281], [4.84105, 2.576601, 5.318877], [4.81929, 7.15477, 15.626523], [3.459658, 1.24298, 15.035642], [4.822059, 3.478496, 14.270967], [3.459658, 5.809097, 13.605841], [4.837569, -0.165718, 13.028044], [3.459658, 2.111388, 12.351976], [4.836871, 4.414909, 11.66725], [3.459658, 6.728398, 11.032791], [4.842229, 0.732635, 10.416032], [3.459658, 3.037769, 9.742854], [4.842583, 5.341165, 9.078938], [3.459658, 7.633042, 8.438537], [4.842279, 1.660953, 7.840897], [3.459658, 3.993799, 7.129882], [4.842008, 6.237012, 6.442426], [3.459658, 0.309601, 5.859522], [6.184373, 4.786817, 16.156508], [7.604824, 0.865269, 17.372439], [6.213942, 3.055973, 18.018012], [7.604824, 5.427386, 18.464857], [6.22117, -0.599815, 19.182139], [7.604824, 1.688247, 19.966165], [6.220474, 4.048774, 20.507241], [7.604824, 6.356542, 21.114032], [6.220156, 1.149305, 0.414764], [7.604824, 3.464624, 1.042698], [6.223641, 5.809475, 1.592278], [7.604824, 8.106148, 2.347438], [6.22274, 2.057259, 3.04835], [7.604824, 4.442351, 3.569255], [6.22256, 6.680935, 4.155192], [7.604824, 2.578435, 5.322142], [7.604824, 7.0966, 15.739704], [6.201993, 1.275952, 15.044118], [7.604824, 3.46944, 14.29814], [6.211376, 5.785086, 13.605185], [7.604824, -0.166744, 13.058654], [6.222731, 2.112251, 12.368943], [7.604824, 4.409011, 11.683008], [6.22588, 6.728339, 11.046826], [7.604824, 0.732122, 10.421646], [6.22386, 3.036081, 9.758035], [7.604824, 5.339518, 9.087277], [6.223443, 7.632461, 8.4457], [7.604824, 1.661647, 7.843855], [6.223316, 3.992679, 7.137402], [7.604824, 6.237057, 6.446541], [6.22362, 0.310925, 5.86238]]}}, {"cell": "Σ9(221) tilt boundary with one Bi", "site": "in place of one Pd, 0.0 Å from site 5, with like sites only 2.76 Å apart, 11 neighbours at 2.76–2.90 Å and the next at 3.38", "energy_from_the_grain_eV": -0.227, "k_mesh": [4, 4, 2], "energy_eV": -676049.9124142281, "stress_GPa": [[0.3928, -0.0, -0.0], [-0.0, -0.6713, 0.0435], [-0.0, 0.0435, -1.5119]], "total_site_moment_bohr_magnetons": 0.0, "start_made_by": "relaxation in the learned potential PET-OMat", "start_angstrom": {"symbols": ["Pd", "Pd", "Pd", "Pd", "Pd", "Pd", "Pd", "Pd", "Pd", "Pd", "Pd", "Pd", "Pd", "Pd", "Pd", "Pd", "Pd", "Pd", "Pd", "Pd", "Pd", "Pd", "Pd", "Pd", "Pd", "Pd", "Pd", "Pd", "Pd", "Pd", "Pd", "Pd", "Pd", "Pd", "Pd", "Pd", "Pd", "Pd", "Pd", "Pd", "Pd", "Pd", "Pd", "Pd", "Bi", "Pd", "Pd", "Pd", "Pd", "Pd", "Pd", "Pd", "Pd", "Pd", "Pd", "Pd", "Pd", "Pd", "Pd", "Pd", "Pd", "Pd", "Pd", "Pd", "Pd", "Pd", "Pd", "Pd", "Pd", "Pd", "Pd", "Pd", "Pd", "Pd", "Pd", "Pd", "Pd", "Pd", "Pd", "Pd", "Pd", "Pd", "Pd", "Pd", "Pd", "Pd", "Pd", "Pd", "Pd", "Pd", "Pd", "Pd", "Pd", "Pd", "Pd", "Pd"], "cell": [[8.290332, 0.0, 0.0], [0.0, 8.290332, 0.0], [0.0, -0.829033, 21.45435]], "positions": [[0.69636, 4.897094, 16.159196], [2.076444, 0.817578, 17.318681], [0.693015, 3.048979, 17.9227], [2.076454, 5.423159, 18.435919], [0.698703, -0.619859, 19.131941], [2.074145, 1.677757, 19.884552], [0.690008, 4.015628, 20.45469], [2.074744, 6.309898, 21.062054], [0.693451, 1.127117, 0.35895], [2.065823, 3.441784, 1.000419], [0.686235, 5.762653, 1.56222], [2.054873, 8.031737, 2.267226], [0.670493, 2.03034, 3.045432], [2.063202, 4.474604, 3.574629], [0.680044, 6.708319, 4.155538], [2.061937, 2.592698, 5.373844], [2.078187, 7.166986, 15.63066], [0.695236, 1.240291, 15.031492], [2.07767, 3.48086, 14.343992], [0.696316, 5.8102, 13.641284], [2.077701, -0.161405, 13.047033], [0.695688, 2.131008, 12.396491], [2.077208, 4.430235, 11.720923], [0.697207, 6.743672, 11.074535], [2.077292, 0.74677, 10.44778], [0.694369, 3.061347, 9.799368], [2.076255, 5.35808, 9.11977], [0.69793, 7.646594, 8.465154], [2.076205, 1.680241, 7.888148], [0.689668, 4.019627, 7.180649], [2.075973, 6.240064, 6.455588], [0.691442, 0.318686, 5.890523], [3.459658, 4.895844, 16.161789], [4.842872, 0.817578, 17.318681], [3.459658, 3.047732, 17.926993], [4.842862, 5.423159, 18.435919], [3.459658, -0.628805, 19.110555], [4.845171, 1.677757, 19.884552], [3.459658, 4.008095, 20.463561], [4.844572, 6.309898, 21.062054], [3.459658, 1.110498, 0.314926], [4.853493, 3.441784, 1.000419], [3.459658, 5.768698, 1.562447], [4.864443, 8.031737, 2.267226], [3.459658, 1.971139, 3.058778], [4.856114, 4.474604, 3.574629], [3.459658, 6.712619, 4.158614], [4.857379, 2.592698, 5.373844], [4.841129, 7.166986, 15.63066], [3.459658, 1.239778, 15.030963], [4.841646, 3.48086, 14.343992], [3.459658, 5.808232, 13.643152], [4.841615, -0.161405, 13.047033], [3.459658, 2.131086, 12.398516], [4.842108, 4.430235, 11.720923], [3.459658, 6.738506, 11.079232], [4.842024, 0.74677, 10.44778], [3.459658, 3.060662, 9.801656], [4.843061, 5.35808, 9.11977], [3.459658, 7.636937, 8.486956], [4.843111, 1.680241, 7.888148], [3.459658, 4.012484, 7.178716], [4.843344, 6.240064, 6.455588], [3.459658, 0.298041, 5.942095], [6.222956, 4.897094, 16.159196], [7.604824, 0.81186, 17.324083], [6.226301, 3.048979, 17.9227], [7.604824, 5.439449, 18.43114], [6.220613, -0.619859, 19.131941], [7.604824, 1.676338, 19.888919], [6.229308, 4.015628, 20.45469], [7.604824, 6.320817, 21.072068], [6.225865, 1.127117, 0.35895], [7.604824, 3.422535, 1.000946], [6.233081, 5.762653, 1.56222], [7.604824, 8.071125, 2.288562], [6.248823, 2.03034, 3.045432], [7.604824, 4.437383, 3.552151], [6.239272, 6.708319, 4.155538], [7.604824, 2.603526, 5.349678], [7.604824, 7.167202, 15.630039], [6.22408, 1.240291, 15.031492], [7.604824, 3.481775, 14.342537], [6.223, 5.8102, 13.641284], [7.604824, -0.160314, 13.044565], [6.223628, 2.131008, 12.396491], [7.604824, 4.432186, 11.721109], [6.222109, 6.743672, 11.074535], [7.604824, 0.747309, 10.43907], [6.224947, 3.061347, 9.799368], [7.604824, 5.368037, 9.128382], [6.221386, 7.646594, 8.465154], [7.604824, 1.682502, 7.873223], [6.229648, 4.019627, 7.180649], [7.604824, 6.248746, 6.466884], [6.227874, 0.318686, 5.890523]]}, "relaxed_by_dft_angstrom": {"symbols": ["Pd", "Pd", "Pd", "Pd", "Pd", "Pd", "Pd", "Pd", "Pd", "Pd", "Pd", "Pd", "Pd", "Pd", "Pd", "Pd", "Pd", "Pd", "Pd", "Pd", "Pd", "Pd", "Pd", "Pd", "Pd", "Pd", "Pd", "Pd", "Pd", "Pd", "Pd", "Pd", "Pd", "Pd", "Pd", "Pd", "Pd", "Pd", "Pd", "Pd", "Pd", "Pd", "Pd", "Pd", "Bi", "Pd", "Pd", "Pd", "Pd", "Pd", "Pd", "Pd", "Pd", "Pd", "Pd", "Pd", "Pd", "Pd", "Pd", "Pd", "Pd", "Pd", "Pd", "Pd", "Pd", "Pd", "Pd", "Pd", "Pd", "Pd", "Pd", "Pd", "Pd", "Pd", "Pd", "Pd", "Pd", "Pd", "Pd", "Pd", "Pd", "Pd", "Pd", "Pd", "Pd", "Pd", "Pd", "Pd", "Pd", "Pd", "Pd", "Pd", "Pd", "Pd", "Pd", "Pd"], "cell": [[8.290332, 0.0, 0.0], [0.0, 8.290332, 0.0], [0.0, -0.829033, 21.45435]], "positions": [[0.696136, 4.905946, 16.161534], [2.076234, 0.793646, 17.327075], [0.694531, 3.036057, 17.911298], [2.077109, 5.409603, 18.438751], [0.697374, -0.630233, 19.139893], [2.075544, 1.678121, 19.885762], [0.691181, 4.009866, 20.454265], [2.074287, 6.308332, 21.067666], [0.691337, 1.129934, 0.354131], [2.067508, 3.449816, 1.00602], [0.688578, 5.772517, 1.566549], [2.059843, 8.049461, 2.273759], [0.671609, 2.04206, 3.037935], [2.063992, 4.487607, 3.586834], [0.680133, 6.729029, 4.150945], [2.063418, 2.573029, 5.359631], [2.078735, 7.166357, 15.614933], [0.695704, 1.241051, 15.041462], [2.077102, 3.483934, 14.349134], [0.695927, 5.811473, 13.634214], [2.077915, -0.157781, 13.040972], [0.695701, 2.137859, 12.405719], [2.077758, 4.431094, 11.722492], [0.697206, 6.738206, 11.062941], [2.076914, 0.752506, 10.457567], [0.694729, 3.062943, 9.7971], [2.075772, 5.351051, 9.107591], [0.698338, 7.643168, 8.473411], [2.076764, 1.680293, 7.89315], [0.691776, 4.009949, 7.167428], [2.076226, 6.234269, 6.448182], [0.687444, 0.312837, 5.911551], [3.459658, 4.901472, 16.161627], [4.843082, 0.793646, 17.327075], [3.459658, 3.035692, 17.915879], [4.842207, 5.409603, 18.438751], [3.459658, -0.637415, 19.122398], [4.843772, 1.678121, 19.885762], [3.459658, 4.005912, 20.461448], [4.845029, 6.308332, 21.067666], [3.459658, 1.114977, 0.316536], [4.851808, 3.449816, 1.00602], [3.459658, 5.785255, 1.561955], [4.859474, 8.049461, 2.273759], [3.459658, 2.007541, 3.036393], [4.855324, 4.487607, 3.586834], [3.459658, 6.724041, 4.159745], [4.855898, 2.573029, 5.359631], [4.840581, 7.166357, 15.614933], [3.459658, 1.240998, 15.041169], [4.842215, 3.483934, 14.349134], [3.459658, 5.810593, 13.634743], [4.841401, -0.157781, 13.040972], [3.459658, 2.137422, 12.407439], [4.841558, 4.431094, 11.722492], [3.459658, 6.734396, 11.065554], [4.842402, 0.752506, 10.457567], [3.459658, 3.061297, 9.800338], [4.843544, 5.351051, 9.107591], [3.459658, 7.635729, 8.489707], [4.842552, 1.680293, 7.89315], [3.459658, 4.002749, 7.171781], [4.84309, 6.234269, 6.448182], [3.459658, 0.295173, 5.952971], [6.22318, 4.905946, 16.161534], [7.604824, 0.788562, 17.331313], [6.224785, 3.036057, 17.911298], [7.604824, 5.418639, 18.437692], [6.221942, -0.630233, 19.139893], [7.604824, 1.677501, 19.889817], [6.228135, 4.009866, 20.454265], [7.604824, 6.315394, 21.078865], [6.227979, 1.129934, 0.354131], [7.604824, 3.434996, 1.006381], [6.230738, 5.772517, 1.566549], [7.604824, 8.083178, 2.284617], [6.247707, 2.04206, 3.037935], [7.604824, 4.451956, 3.561224], [6.239183, 6.729029, 4.150945], [7.604824, 2.589753, 5.341631], [7.604824, 7.168583, 15.612733], [6.223612, 1.241051, 15.041462], [7.604824, 3.483693, 14.350386], [6.223389, 5.811473, 13.634214], [7.604824, -0.157328, 13.037591], [6.223615, 2.137859, 12.405719], [7.604824, 4.432833, 11.722654], [6.22211, 6.738206, 11.062941], [7.604824, 0.754089, 10.449919], [6.224587, 3.062943, 9.7971], [7.604824, 5.358846, 9.114687], [6.220978, 7.643168, 8.473411], [7.604824, 1.683252, 7.879122], [6.22754, 4.009949, 7.167428], [7.604824, 6.239724, 6.456961], [6.231872, 0.312837, 5.911551]]}}, {"cell": "clean Σ5(100) twist boundary", "k_mesh": [4, 4, 2], "energy_eV": -698565.9906423743, "stress_GPa": [[2.1605, 0.0, -0.0], [0.0, 2.1605, -0.0], [-0.0, -0.0, -0.3227]], "total_site_moment_bohr_magnetons": 0.0, "start_made_by": "relaxation in the learned potential PET-OMat", "start_angstrom": {"symbols": ["Pd", "Pd", "Pd", "Pd", "Pd", "Pd", "Pd", "Pd", "Pd", "Pd", "Pd", "Pd", "Pd", "Pd", "Pd", "Pd", "Pd", "Pd", "Pd", "Pd", "Pd", "Pd", "Pd", "Pd", "Pd", "Pd", "Pd", "Pd", "Pd", "Pd", "Pd", "Pd", "Pd", "Pd", "Pd", "Pd", "Pd", "Pd", "Pd", "Pd", "Pd", "Pd", "Pd", "Pd", "Pd", "Pd", "Pd", "Pd", "Pd", "Pd", "Pd", "Pd", "Pd", "Pd", "Pd", "Pd", "Pd", "Pd", "Pd", "Pd", "Pd", "Pd", "Pd", "Pd", "Pd", "Pd", "Pd", "Pd", "Pd", "Pd", "Pd", "Pd", "Pd", "Pd", "Pd", "Pd", "Pd", "Pd", "Pd", "Pd", "Pd", "Pd", "Pd", "Pd", "Pd", "Pd", "Pd", "Pd", "Pd", "Pd", "Pd", "Pd", "Pd", "Pd", "Pd", "Pd", "Pd", "Pd", "Pd", "Pd"], "cell": [[8.290332, -2.763444, 0.0], [2.763444, 8.290332, 0.0], [0.0, 0.0, 20.149965]], "positions": [[8.56476, 2.975949, 16.29639], [3.108449, 2.921573, 16.29639], [2.983496, 5.668816, 16.29639], [0.290629, 0.087552, 16.29639], [8.57286, 0.150028, 16.052648], [9.954582, 4.295194, 18.255777], [4.441888, 4.322598, 18.193083], [7.218542, 1.517556, 18.193083], [1.636847, 1.545944, 18.193083], [1.650056, 4.267791, 18.193083], [0.291042, 0.158407, 0.010565], [8.57286, 0.150028, 0.010565], [8.564347, 2.905094, 0.010565], [3.037594, 2.921986, 0.010565], [3.054351, 5.668403, 0.010565], [1.636847, 1.545944, 1.978013], [1.650056, 4.267791, 1.978013], [9.954582, 4.295194, 1.915319], [4.441888, 4.322598, 1.978013], [7.218542, 1.517556, 1.978013], [3.108449, 2.921573, 3.874706], [2.983496, 5.668816, 3.874706], [5.817517, 2.850996, 3.874706], [8.57286, 0.150028, 4.118448], [8.56476, 2.975949, 3.874706], [8.25255, 2.039318, 13.949689], [2.171818, 3.233783, 13.949689], [9.954582, 4.295194, 14.193431], [6.683571, -0.170282, 13.949689], [0.602839, 1.024183, 13.949689], [1.945682, 5.154667, 12.052995], [4.146263, 3.435722, 12.052995], [6.331666, 1.813182, 12.052995], [8.57286, 0.150028, 11.990302], [8.050611, 4.013763, 12.052995], [6.626639, -0.1281, 10.085548], [0.560657, 0.967251, 10.085548], [8.294732, 2.09625, 10.085548], [2.22875, 3.191601, 10.085548], [9.954582, 4.295194, 10.085548], [8.57286, 0.150028, 8.180794], [2.523723, 1.250319, 8.118101], [1.945682, 5.154667, 8.118101], [4.146263, 3.435722, 8.118101], [6.331666, 1.813182, 8.118101], [2.171818, 3.233783, 6.221407], [9.954582, 4.295194, 5.977665], [6.683571, -0.170282, 6.221407], [0.602839, 1.024183, 6.221407], [8.25255, 2.039318, 6.221407], [3.037872, 0.212505, 16.29639], [8.635337, 5.685017, 16.29639], [5.74694, 0.141928, 16.29639], [5.817517, 2.850996, 16.29639], [5.809416, 5.676916, 16.052648], [4.427694, 1.53175, 18.255777], [7.205332, -1.20429, 18.193083], [4.455098, 7.044445, 18.193083], [7.163735, 4.309388, 18.193083], [4.4135, -1.259097, 18.193083], [5.81793, 2.921851, 0.010565], [5.809416, 5.676916, 0.010565], [3.037459, 0.14165, 0.010565], [8.564482, 5.68543, 0.010565], [5.817795, 0.141515, 0.010565], [7.163735, 4.309388, 1.978013], [4.4135, -1.259097, 1.978013], [4.427694, 1.53175, 1.915319], [7.205332, -1.20429, 1.978013], [4.455098, 7.044445, 1.978013], [8.635337, 5.685017, 3.874706], [5.74694, 0.141928, 3.874706], [0.290629, 0.087552, 3.874706], [5.809416, 5.676916, 4.118448], [3.037872, 0.212505, 3.874706], [2.725662, -0.724126, 13.949689], [7.698706, 5.997227, 13.949689], [4.427694, 1.53175, 14.193431], [3.920127, 5.356606, 13.949689], [6.129727, 3.787627, 13.949689], [4.709126, -0.372221, 12.052995], [6.909707, -2.091166, 12.052995], [3.568222, 7.34007, 12.052995], [5.809416, 5.676916, 11.990302], [2.523723, 1.250319, 12.052995], [3.863195, 5.398788, 10.085548], [6.087545, 3.730695, 10.085548], [2.767844, -0.667194, 10.085548], [7.755638, 5.955045, 10.085548], [4.427694, 1.53175, 10.085548], [5.809416, 5.676916, 8.180794], [8.050611, 4.013763, 8.118101], [4.709126, -0.372221, 8.118101], [6.909707, -2.091166, 8.118101], [3.568222, 7.34007, 8.118101], [7.698706, 5.997227, 6.221407], [4.427694, 1.53175, 5.977665], [3.920127, 5.356606, 6.221407], [6.129727, 3.787627, 6.221407], [2.725662, -0.724126, 6.221407]]}, "relaxed_by_dft_angstrom": {"symbols": ["Pd", "Pd", "Pd", "Pd", "Pd", "Pd", "Pd", "Pd", "Pd", "Pd", "Pd", "Pd", "Pd", "Pd", "Pd", "Pd", "Pd", "Pd", "Pd", "Pd", "Pd", "Pd", "Pd", "Pd", "Pd", "Pd", "Pd", "Pd", "Pd", "Pd", "Pd", "Pd", "Pd", "Pd", "Pd", "Pd", "Pd", "Pd", "Pd", "Pd", "Pd", "Pd", "Pd", "Pd", "Pd", "Pd", "Pd", "Pd", "Pd", "Pd", "Pd", "Pd", "Pd", "Pd", "Pd", "Pd", "Pd", "Pd", "Pd", "Pd", "Pd", "Pd", "Pd", "Pd", "Pd", "Pd", "Pd", "Pd", "Pd", "Pd", "Pd", "Pd", "Pd", "Pd", "Pd", "Pd", "Pd", "Pd", "Pd", "Pd", "Pd", "Pd", "Pd", "Pd", "Pd", "Pd", "Pd", "Pd", "Pd", "Pd", "Pd", "Pd", "Pd", "Pd", "Pd", "Pd", "Pd", "Pd", "Pd", "Pd"], "cell": [[8.290332, -2.763444, 0.0], [2.763444, 8.290332, 0.0], [0.0, 0.0, 20.149965]], "positions": [[8.561936, 2.984952, 16.293233], [3.117452, 2.924397, 16.293233], [2.974493, 5.665992, 16.293233], [0.293453, 0.078549, 16.293233], [8.57286, 0.150028, 16.050389], [9.954582, 4.295194, 18.257148], [4.439693, 4.324836, 18.194437], [7.22078, 1.519752, 18.194437], [1.634609, 1.543749, 18.194437], [1.652252, 4.265553, 18.194437], [0.287101, 0.160391, 0.010565], [8.57286, 0.150028, 0.010565], [8.568288, 2.90311, 0.010565], [3.03561, 2.918045, 0.010565], [3.056334, 5.672344, 0.010565], [1.634609, 1.543749, 1.976659], [1.652252, 4.265553, 1.976659], [9.954582, 4.295194, 1.913948], [4.439693, 4.324836, 1.976659], [7.22078, 1.519752, 1.976659], [3.117452, 2.924397, 3.877863], [2.974493, 5.665992, 3.877863], [5.820341, 2.841993, 3.877863], [8.57286, 0.150028, 4.120707], [8.561936, 2.984952, 3.877863], [8.244889, 2.03381, 13.952845], [2.16631, 3.241444, 13.952845], [9.954582, 4.295194, 14.19569], [6.689079, -0.177943, 13.952845], [0.6105, 1.029691, 13.952845], [1.948781, 5.15514, 12.051642], [4.143164, 3.435249, 12.051642], [6.331193, 1.816281, 12.051642], [8.57286, 0.150028, 11.988931], [8.051084, 4.010664, 12.051642], [6.627417, -0.123757, 10.085548], [0.556313, 0.968029, 10.085548], [8.299075, 2.095472, 10.085548], [2.227972, 3.187257, 10.085548], [9.954582, 4.295194, 10.085548], [8.57286, 0.150028, 8.182165], [2.524196, 1.24722, 8.119454], [1.948781, 5.15514, 8.119454], [4.143164, 3.435249, 8.119454], [6.331193, 1.816281, 8.119454], [2.16631, 3.241444, 6.21825], [9.954582, 4.295194, 5.975406], [6.689079, -0.177943, 6.21825], [0.6105, 1.029691, 6.21825], [8.244889, 2.03381, 6.21825], [3.035048, 0.221508, 16.293233], [8.64434, 5.687841, 16.293233], [5.737937, 0.139104, 16.293233], [5.820341, 2.841993, 16.293233], [5.809416, 5.676916, 16.050389], [4.427694, 1.53175, 18.257148], [7.203137, -1.202052, 18.194437], [4.457336, 7.04664, 18.194437], [7.161497, 4.307193, 18.194437], [4.415696, -1.261335, 18.194437], [5.813989, 2.923835, 0.010565], [5.809416, 5.676916, 0.010565], [3.0414, 0.139666, 0.010565], [8.562498, 5.681489, 0.010565], [5.819778, 0.145456, 0.010565], [7.161497, 4.307193, 1.976659], [4.415696, -1.261335, 1.976659], [4.427694, 1.53175, 1.913948], [7.203137, -1.202052, 1.976659], [4.457336, 7.04664, 1.976659], [8.64434, 5.687841, 3.877863], [5.737937, 0.139104, 3.877863], [0.293453, 0.078549, 3.877863], [5.809416, 5.676916, 4.120707], [3.035048, 0.221508, 3.877863], [2.718001, -0.729634, 13.952845], [7.693198, 6.004888, 13.952845], [4.427694, 1.53175, 14.19569], [3.925635, 5.348945, 13.952845], [6.137388, 3.793135, 13.952845], [4.712225, -0.371748, 12.051642], [6.906608, -2.091639, 12.051642], [3.567749, 7.343169, 12.051642], [5.809416, 5.676916, 11.988931], [2.524196, 1.24722, 12.051642], [3.863973, 5.403131, 10.085548], [6.083201, 3.731473, 10.085548], [2.772187, -0.667972, 10.085548], [7.75486, 5.950701, 10.085548], [4.427694, 1.53175, 10.085548], [5.809416, 5.676916, 8.182165], [8.051084, 4.010664, 8.119454], [4.712225, -0.371748, 8.119454], [6.906608, -2.091639, 8.119454], [3.567749, 7.343169, 8.119454], [7.693198, 6.004888, 6.21825], [4.427694, 1.53175, 5.975406], [3.925635, 5.348945, 6.21825], [6.137388, 3.793135, 6.21825], [2.718001, -0.729634, 6.21825]]}}, {"cell": "Σ5(100) twist boundary with one Bi", "site": "in place of one Pd, 0.0 Å from site 1, with like sites only 2.55 Å apart, 10 neighbours at 2.60–2.90 Å and the next at 3.50", "energy_from_the_grain_eV": -0.473, "k_mesh": [4, 4, 2], "energy_eV": -703992.9554429193, "stress_GPa": [[1.2853, 0.015, -0.1089], [0.015, 1.2491, 0.0818], [-0.1089, 0.0818, -1.249]], "total_site_moment_bohr_magnetons": 0.0, "start_made_by": "relaxation in the learned potential PET-OMat", "start_angstrom": {"symbols": ["Pd", "Pd", "Pd", "Pd", "Pd", "Pd", "Pd", "Pd", "Pd", "Pd", "Pd", "Pd", "Pd", "Pd", "Pd", "Pd", "Pd", "Pd", "Pd", "Pd", "Pd", "Pd", "Pd", "Pd", "Pd", "Pd", "Pd", "Pd", "Pd", "Pd", "Pd", "Pd", "Pd", "Pd", "Pd", "Pd", "Pd", "Pd", "Pd", "Pd", "Pd", "Pd", "Pd", "Pd", "Pd", "Pd", "Pd", "Pd", "Pd", "Pd", "Pd", "Bi", "Pd", "Pd", "Pd", "Pd", "Pd", "Pd", "Pd", "Pd", "Pd", "Pd", "Pd", "Pd", "Pd", "Pd", "Pd", "Pd", "Pd", "Pd", "Pd", "Pd", "Pd", "Pd", "Pd", "Pd", "Pd", "Pd", "Pd", "Pd", "Pd", "Pd", "Pd", "Pd", "Pd", "Pd", "Pd", "Pd", "Pd", "Pd", "Pd", "Pd", "Pd", "Pd", "Pd", "Pd", "Pd", "Pd", "Pd", "Pd"], "cell": [[8.290332, -2.763444, 0.0], [2.763444, 8.290332, 0.0], [0.0, 0.0, 20.149965]], "positions": [[8.580544, 2.911013, 16.309001], [3.137443, 2.914574, 16.296923], [2.973427, 5.626975, 16.299986], [0.401739, 0.021244, 16.263185], [8.598309, 0.10553, 16.049692], [10.002362, 4.260776, 18.293531], [4.455016, 4.324751, 18.221763], [7.245987, 1.529776, 18.235114], [1.679184, 1.524338, 18.207434], [1.677362, 4.237354, 18.225278], [0.320223, 0.155156, 0.036421], [8.607047, 0.143987, 0.041284], [8.596311, 2.89789, 0.041622], [3.061878, 2.912717, 0.045171], [3.09104, 5.657847, 0.047365], [1.654679, 1.545821, 2.008149], [1.679546, 4.263406, 2.004429], [9.980101, 4.295802, 1.932719], [4.470276, 4.320571, 2.008259], [7.246559, 1.51784, 1.996773], [3.140716, 2.927353, 3.901993], [2.993676, 5.668353, 3.887403], [5.849645, 2.836526, 3.895821], [8.580626, 0.15109, 4.135825], [8.587468, 2.986964, 3.888376], [8.217519, 2.030718, 13.938302], [2.153131, 3.249902, 13.95604], [9.95904, 4.260127, 14.1508], [6.659143, -0.153225, 13.920359], [0.559605, 1.059088, 13.923332], [1.926058, 5.153293, 12.035763], [4.114985, 3.442542, 12.036968], [6.304196, 1.826921, 12.026847], [8.551145, 0.162919, 11.968253], [8.02181, 4.008952, 12.032678], [6.598027, -0.113767, 10.074325], [0.532026, 0.978514, 10.074864], [8.27463, 2.101958, 10.070786], [2.203317, 3.194689, 10.071808], [9.927175, 4.302667, 10.077866], [8.549831, 0.158618, 8.179053], [2.501747, 1.255768, 8.112216], [1.921255, 5.165365, 8.113153], [4.117399, 3.443473, 8.114384], [6.306775, 1.825298, 8.117727], [2.143815, 3.251552, 6.219811], [9.941484, 4.301182, 5.981841], [6.669819, -0.171335, 6.229095], [0.584586, 1.040696, 6.227494], [8.215832, 2.04338, 6.218591], [3.117514, 0.224127, 16.304219], [8.681043, 5.695863, 16.249688], [5.801706, 0.228309, 16.310637], [5.839167, 2.897441, 16.302842], [5.761601, 5.703045, 16.043573], [4.460073, 1.549859, 18.285115], [7.262418, -1.201566, 18.212439], [4.488486, 7.038234, 18.221262], [7.178836, 4.309121, 18.225578], [4.44071, -1.234232, 18.230966], [5.835477, 2.923916, 0.04775], [5.837302, 5.67719, 0.040692], [3.065088, 0.147133, 0.042971], [8.595406, 5.681106, 0.031511], [5.849975, 0.148893, 0.038661], [7.188853, 4.308798, 1.998697], [4.44192, -1.262917, 1.993516], [4.447408, 1.530431, 1.942608], [7.228633, -1.205488, 1.995954], [4.483358, 7.045865, 1.998059], [8.665524, 5.692089, 3.895966], [5.757073, 0.138562, 3.885737], [0.316999, 0.073128, 3.895587], [5.822127, 5.679064, 4.135171], [3.059896, 0.220132, 3.889919], [2.658617, -0.692291, 13.959914], [7.636234, 6.020815, 13.892331], [4.418482, 1.539636, 14.188133], [3.909712, 5.352285, 13.940779], [6.104848, 3.785907, 13.93259], [4.668448, -0.347735, 12.031647], [6.876208, -2.079852, 12.026333], [3.542699, 7.354368, 12.035341], [5.764081, 5.687715, 11.966726], [2.496058, 1.263688, 12.04254], [3.831547, 5.411068, 10.068823], [6.055676, 3.74177, 10.07369], [2.74331, -0.655199, 10.074256], [7.7248, 5.960551, 10.080416], [4.397916, 1.545392, 10.070493], [5.78711, 5.687862, 8.18136], [8.027895, 4.020801, 8.116924], [4.685999, -0.363326, 8.116167], [6.879685, -2.084054, 8.121066], [3.542317, 7.353167, 8.118456], [7.673772, 6.01421, 6.220157], [4.416283, 1.536525, 5.980461], [3.907437, 5.356892, 6.22852], [6.113268, 3.805885, 6.22765], [2.689954, -0.72147, 6.21943]]}, "relaxed_by_dft_angstrom": {"symbols": ["Pd", "Pd", "Pd", "Pd", "Pd", "Pd", "Pd", "Pd", "Pd", "Pd", "Pd", "Pd", "Pd", "Pd", "Pd", "Pd", "Pd", "Pd", "Pd", "Pd", "Pd", "Pd", "Pd", "Pd", "Pd", "Pd", "Pd", "Pd", "Pd", "Pd", "Pd", "Pd", "Pd", "Pd", "Pd", "Pd", "Pd", "Pd", "Pd", "Pd", "Pd", "Pd", "Pd", "Pd", "Pd", "Pd", "Pd", "Pd", "Pd", "Pd", "Pd", "Bi", "Pd", "Pd", "Pd", "Pd", "Pd", "Pd", "Pd", "Pd", "Pd", "Pd", "Pd", "Pd", "Pd", "Pd", "Pd", "Pd", "Pd", "Pd", "Pd", "Pd", "Pd", "Pd", "Pd", "Pd", "Pd", "Pd", "Pd", "Pd", "Pd", "Pd", "Pd", "Pd", "Pd", "Pd", "Pd", "Pd", "Pd", "Pd", "Pd", "Pd", "Pd", "Pd", "Pd", "Pd", "Pd", "Pd", "Pd", "Pd"], "cell": [[8.290332, -2.763444, 0.0], [2.763444, 8.290332, 0.0], [0.0, 0.0, 20.149965]], "positions": [[8.585881, 2.905011, 16.314393], [3.134257, 2.914231, 16.295588], [2.985473, 5.624839, 16.30178], [0.383055, 0.029622, 16.269374], [8.598674, 0.114991, 16.046876], [10.003765, 4.258434, 18.294988], [4.456962, 4.320612, 18.221042], [7.243697, 1.52342, 18.233759], [1.677483, 1.527078, 18.209412], [1.678917, 4.238129, 18.225995], [0.320955, 0.154144, 0.037615], [8.606617, 0.141607, 0.041182], [8.595835, 2.895733, 0.038884], [3.06412, 2.91051, 0.04592], [3.091606, 5.65485, 0.048426], [1.653508, 1.545233, 2.009991], [1.680771, 4.262095, 2.003457], [9.980396, 4.294913, 1.929413], [4.474482, 4.319284, 2.010724], [7.245791, 1.516759, 1.994043], [3.141833, 2.925847, 3.902701], [2.996112, 5.669346, 3.887423], [5.853966, 2.833043, 3.897343], [8.580057, 0.151435, 4.133877], [8.592637, 2.982513, 3.88544], [8.210956, 2.047052, 13.940231], [2.149399, 3.259491, 13.958447], [9.957855, 4.270924, 14.154286], [6.660573, -0.140728, 13.910142], [0.56868, 1.056312, 13.925965], [1.92161, 5.159745, 12.036631], [4.110252, 3.446324, 12.036771], [6.301854, 1.830914, 12.025096], [8.556035, 0.169221, 11.971691], [8.019703, 4.013319, 12.032282], [6.600848, -0.113728, 10.077612], [0.535436, 0.979763, 10.074878], [8.272637, 2.104861, 10.070152], [2.201564, 3.198009, 10.071492], [9.928564, 4.303897, 10.078025], [8.550712, 0.159054, 8.178306], [2.503183, 1.255486, 8.111198], [1.919459, 5.166839, 8.112266], [4.116584, 3.443629, 8.114848], [6.306732, 1.824822, 8.118477], [2.144037, 3.251102, 6.219747], [9.944595, 4.301805, 5.981475], [6.6717, -0.173638, 6.228844], [0.585771, 1.039023, 6.227746], [8.214033, 2.043684, 6.217439], [3.098887, 0.226112, 16.300683], [8.658082, 5.67905, 16.269104], [5.799237, 0.212432, 16.307033], [5.839247, 2.88528, 16.299237], [5.763751, 5.699782, 16.042498], [4.4575, 1.548422, 18.279953], [7.259392, -1.204656, 18.208386], [4.483917, 7.038526, 18.221823], [7.17745, 4.308234, 18.222619], [4.432078, -1.232501, 18.228754], [5.837086, 2.92371, 0.046571], [5.836243, 5.677313, 0.040801], [3.064102, 0.14578, 0.044731], [8.593552, 5.681461, 0.027732], [5.846473, 0.147898, 0.034368], [7.191169, 4.307897, 1.99728], [4.4408, -1.264108, 1.994413], [4.447179, 1.528208, 1.943712], [7.226178, -1.206129, 1.993002], [4.482849, 7.044965, 1.999584], [8.664986, 5.687672, 3.894039], [5.756171, 0.136753, 3.885643], [0.315107, 0.074515, 3.894355], [5.822865, 5.677467, 4.134374], [3.05936, 0.218962, 3.8923], [2.676614, -0.697276, 13.953279], [7.658091, 6.014782, 13.894575], [4.418497, 1.54313, 14.187096], [3.902552, 5.364743, 13.937189], [6.091834, 3.790986, 13.932875], [4.670463, -0.348507, 12.030395], [6.886969, -2.077085, 12.02682], [3.547718, 7.355555, 12.035761], [5.768599, 5.686743, 11.971518], [2.497566, 1.266806, 12.043433], [3.832904, 5.412149, 10.070045], [6.055099, 3.745201, 10.073691], [2.743745, -0.65619, 10.074942], [7.727921, 5.962495, 10.083665], [4.397807, 1.545812, 10.070399], [5.788226, 5.688479, 8.181728], [8.027425, 4.022172, 8.116242], [4.687322, -0.364922, 8.117125], [6.881807, -2.084117, 8.121483], [3.543843, 7.35248, 8.119015], [7.676333, 6.011706, 6.219753], [4.420464, 1.533593, 5.98214], [3.906738, 5.356564, 6.229636], [6.110168, 3.805169, 6.229202], [2.692478, -0.724708, 6.220499]]}}, {"cell": "Σ5(100) twist boundary with one Bi", "site": "in place of one Pd, 0.0 Å from site 2, 12 neighbours at 2.88–2.93 Å and the next at 3.86", "energy_from_the_grain_eV": -0.365, "k_mesh": [4, 4, 2], "energy_eV": -703992.8464396744, "stress_GPa": [[1.2892, 0.0, -0.0], [0.0, 1.2892, 0.0], [-0.0, 0.0, -1.2738]], "total_site_moment_bohr_magnetons": 0.0, "start_made_by": "relaxation in the learned potential PET-OMat", "start_angstrom": {"symbols": ["Pd", "Pd", "Pd", "Pd", "Pd", "Pd", "Pd", "Pd", "Pd", "Pd", "Pd", "Pd", "Pd", "Pd", "Pd", "Pd", "Pd", "Pd", "Pd", "Pd", "Pd", "Pd", "Pd", "Pd", "Pd", "Pd", "Pd", "Pd", "Pd", "Pd", "Pd", "Pd", "Pd", "Pd", "Pd", "Pd", "Pd", "Pd", "Pd", "Pd", "Pd", "Pd", "Pd", "Pd", "Pd", "Pd", "Pd", "Pd", "Pd", "Pd", "Pd", "Pd", "Pd", "Pd", "Pd", "Pd", "Pd", "Pd", "Pd", "Pd", "Pd", "Pd", "Pd", "Pd", "Pd", "Pd", "Pd", "Pd", "Pd", "Pd", "Pd", "Pd", "Pd", "Pd", "Pd", "Pd", "Pd", "Bi", "Pd", "Pd", "Pd", "Pd", "Pd", "Pd", "Pd", "Pd", "Pd", "Pd", "Pd", "Pd", "Pd", "Pd", "Pd", "Pd", "Pd", "Pd", "Pd", "Pd", "Pd", "Pd"], "cell": [[8.290332, -2.763444, 0.0], [2.763444, 8.290332, 0.0], [0.0, 0.0, 20.149965]], "positions": [[8.564393, 2.988844, 16.312461], [3.097657, 2.938182, 16.335701], [2.974787, 5.671201, 16.312461], [0.29243, 0.081595, 16.312461], [8.573578, 0.153497, 16.070939], [9.9553, 4.298663, 18.279058], [4.4386, 4.330997, 18.224964], [7.22419, 1.525031, 18.224964], [1.632633, 1.545408, 18.224964], [1.644372, 4.277061, 18.224514], [0.289299, 0.159036, 0.036063], [8.573578, 0.153497, 0.033674], [8.567524, 2.911403, 0.036063], [3.033534, 2.92316, 0.033094], [3.052227, 5.674332, 0.036063], [1.635742, 1.546968, 1.990954], [1.650904, 4.267826, 1.991902], [9.9553, 4.298663, 1.931467], [4.440161, 4.327889, 1.990954], [7.221081, 1.52347, 1.990954], [3.120283, 2.927561, 3.88298], [2.973125, 5.667515, 3.883521], [5.820754, 2.843348, 3.88298], [8.573578, 0.153497, 4.127183], [8.560707, 2.990505, 3.883521], [8.226705, 2.065512, 13.958017], [2.115417, 3.265786, 13.954943], [9.9553, 4.298663, 14.201908], [6.741406, -0.195348, 13.954943], [0.630118, 1.004927, 13.958017], [1.931915, 5.163804, 12.037318], [4.12972, 3.465015, 12.018406], [6.358207, 1.833911, 12.018406], [8.573578, 0.153497, 11.972709], [8.056996, 4.031715, 12.037318], [6.634777, -0.122244, 10.065124], [0.550184, 0.965826, 10.062465], [8.306638, 2.104612, 10.062465], [2.222046, 3.192682, 10.065124], [9.9553, 4.298663, 10.063235], [8.573578, 0.153497, 8.169241], [2.525994, 1.250227, 8.11188], [1.951595, 5.160775, 8.101274], [4.143419, 3.437637, 8.11188], [6.33083, 1.820211, 8.11188], [2.167899, 3.245129, 6.215435], [9.9553, 4.298663, 5.966604], [6.688924, -0.174691, 6.215435], [0.61409, 1.036711, 6.213948], [8.242733, 2.033728, 6.213948], [3.025448, 0.204465, 16.335701], [8.64548, 5.689569, 16.312461], [5.759166, 0.132256, 16.335701], [5.831375, 2.865973, 16.335701], [5.810134, 5.680385, 16.070939], [4.428412, 1.535219, 18.295988], [7.212451, -1.206623, 18.224514], [4.450014, 7.041512, 18.224514], [7.170254, 4.319258, 18.224514], [4.418223, -1.260559, 18.224964], [5.816353, 2.930096, 0.033094], [5.810134, 5.680385, 0.033674], [3.04047, 0.140342, 0.033094], [8.568039, 5.686439, 0.036063], [5.823288, 0.147278, 0.033094], [7.161018, 4.312726, 1.991902], [4.416662, -1.25745, 1.990954], [4.428412, 1.535219, 1.925556], [7.205919, -1.197388, 1.991902], [4.459249, 7.048044, 1.991902], [8.647142, 5.693255, 3.883521], [5.736541, 0.142877, 3.88298], [0.296116, 0.079933, 3.883521], [5.810134, 5.680385, 4.127183], [3.036069, 0.22709, 3.88298], [2.697845, -0.777775, 13.954943], [7.722148, 6.027258, 13.958017], [4.428412, 1.535219, 14.198605], [3.898119, 5.333512, 13.958017], [6.158978, 3.848213, 13.954943], [4.727104, -0.394576, 12.018406], [6.924908, -2.093365, 12.037318], [3.563271, 7.329055, 12.037318], [5.810134, 5.680385, 11.972709], [2.498616, 1.236527, 12.018406], [3.859019, 5.413446, 10.062465], [6.085874, 3.741585, 10.065124], [2.770948, -0.671147, 10.065124], [7.761248, 5.947324, 10.062465], [4.428412, 1.535219, 10.074533], [5.810134, 5.680385, 8.169241], [8.053968, 4.012035, 8.101274], [4.713404, -0.367199, 8.11188], [6.905228, -2.090337, 8.101274], [3.566299, 7.348735, 8.101274], [7.690364, 6.011229, 6.213948], [4.428412, 1.535219, 5.974872], [3.929903, 5.349541, 6.213948], [6.138321, 3.795732, 6.215435], [2.718502, -0.725294, 6.215435]]}, "relaxed_by_dft_angstrom": {"symbols": ["Pd", "Pd", "Pd", "Pd", "Pd", "Pd", "Pd", "Pd", "Pd", "Pd", "Pd", "Pd", "Pd", "Pd", "Pd", "Pd", "Pd", "Pd", "Pd", "Pd", "Pd", "Pd", "Pd", "Pd", "Pd", "Pd", "Pd", "Pd", "Pd", "Pd", "Pd", "Pd", "Pd", "Pd", "Pd", "Pd", "Pd", "Pd", "Pd", "Pd", "Pd", "Pd", "Pd", "Pd", "Pd", "Pd", "Pd", "Pd", "Pd", "Pd", "Pd", "Pd", "Pd", "Pd", "Pd", "Pd", "Pd", "Pd", "Pd", "Pd", "Pd", "Pd", "Pd", "Pd", "Pd", "Pd", "Pd", "Pd", "Pd", "Pd", "Pd", "Pd", "Pd", "Pd", "Pd", "Pd", "Pd", "Bi", "Pd", "Pd", "Pd", "Pd", "Pd", "Pd", "Pd", "Pd", "Pd", "Pd", "Pd", "Pd", "Pd", "Pd", "Pd", "Pd", "Pd", "Pd", "Pd", "Pd", "Pd", "Pd"], "cell": [[8.290332, -2.763444, 0.0], [2.763444, 8.290332, 0.0], [0.0, 0.0, 20.149965]], "positions": [[8.568797, 2.982085, 16.313287], [3.092257, 2.936531, 16.335019], [2.981546, 5.675605, 16.313287], [0.288026, 0.088353, 16.313287], [8.573578, 0.153497, 16.067781], [9.9553, 4.298663, 18.280637], [4.439492, 4.331638, 18.223766], [7.224831, 1.524139, 18.223766], [1.631993, 1.546299, 18.223766], [1.645634, 4.278338, 18.225534], [0.290569, 0.158878, 0.03707], [8.573578, 0.153497, 0.033256], [8.566255, 2.91156, 0.03707], [3.034577, 2.922374, 0.030257], [3.052071, 5.673062, 0.03707], [1.637003, 1.545999, 1.99047], [1.649096, 4.267278, 1.991851], [9.9553, 4.298663, 1.932531], [4.439192, 4.326628, 1.99047], [7.21982, 1.524439, 1.99047], [3.117994, 2.924636, 3.883165], [2.972857, 5.666645, 3.883701], [5.817829, 2.845637, 3.883165], [8.573578, 0.153497, 4.126411], [8.559838, 2.990774, 3.883701], [8.241159, 2.06274, 13.956562], [2.13049, 3.262431, 13.950682], [9.9553, 4.298663, 14.203949], [6.726333, -0.191993, 13.950682], [0.615664, 1.007698, 13.956562], [1.933834, 5.164931, 12.035477], [4.13446, 3.466407, 12.020787], [6.3596, 1.82917, 12.020787], [8.573578, 0.153497, 11.974986], [8.058123, 4.029796, 12.035477], [6.635286, -0.123607, 10.067252], [0.553936, 0.966564, 10.063139], [8.302888, 2.103875, 10.063139], [2.221538, 3.194045, 10.067252], [9.9553, 4.298663, 10.062499], [8.573578, 0.153497, 8.170247], [2.526682, 1.251242, 8.112542], [1.951075, 5.159425, 8.102631], [4.144435, 3.436949, 8.112542], [6.330141, 1.819196, 8.112542], [2.16841, 3.245103, 6.216622], [9.9553, 4.298663, 5.968149], [6.688413, -0.174665, 6.216622], [0.612447, 1.036685, 6.214598], [8.244376, 2.033754, 6.214598], [3.0271, 0.199064, 16.335019], [8.638721, 5.685166, 16.313287], [5.764566, 0.133907, 16.335019], [5.829724, 2.871374, 16.335019], [5.810134, 5.680385, 16.067781], [4.428412, 1.535219, 18.289633], [7.211189, -1.2079, 18.225534], [4.448737, 7.042774, 18.225534], [7.171531, 4.317996, 18.225534], [4.417332, -1.2612, 18.223766], [5.815566, 2.929054, 0.030257], [5.810134, 5.680385, 0.033256], [3.041257, 0.141385, 0.030257], [8.568197, 5.687708, 0.03707], [5.822246, 0.148064, 0.030257], [7.16047, 4.314535, 1.991851], [4.417631, -1.256189, 1.99047], [4.428412, 1.535219, 1.924637], [7.207728, -1.19684, 1.991851], [4.459797, 7.046235, 1.991851], [8.64741, 5.694125, 3.883701], [5.738829, 0.145802, 3.883165], [0.296985, 0.079664, 3.883701], [5.810134, 5.680385, 4.126411], [3.038994, 0.224801, 3.883165], [2.701199, -0.762703, 13.950682], [7.719377, 6.012804, 13.956562], [4.428412, 1.535219, 14.198775], [3.90089, 5.347966, 13.956562], [6.155624, 3.833141, 13.950682], [4.722363, -0.395969, 12.020787], [6.922989, -2.094493, 12.035477], [3.562144, 7.330974, 12.035477], [5.810134, 5.680385, 11.974986], [2.497224, 1.241268, 12.020787], [3.859756, 5.409695, 10.063139], [6.087237, 3.742093, 10.067252], [2.769586, -0.671655, 10.067252], [7.760511, 5.951075, 10.063139], [4.428412, 1.535219, 10.079327], [5.810134, 5.680385, 8.170247], [8.052617, 4.012555, 8.102631], [4.712389, -0.366511, 8.112542], [6.905748, -2.088987, 8.102631], [3.56765, 7.348215, 8.102631], [7.69039, 6.009587, 6.214598], [4.428412, 1.535219, 5.97602], [3.929877, 5.351183, 6.214598], [6.138296, 3.79522, 6.216622], [2.718527, -0.724782, 6.216622]]}}, {"cell": "Σ5(100) twist boundary with one Bi", "site": "in place of one Pd, 0.1 Å from site 3, with like sites only 2.72 Å apart, 12 neighbours at 2.73–2.90 Å and the next at 3.83", "energy_from_the_grain_eV": -0.105, "k_mesh": [4, 4, 2], "energy_eV": -703992.5846151108, "stress_GPa": [[1.1889, -0.0197, -0.0916], [-0.0197, 1.2409, -0.0834], [-0.0916, -0.0834, -1.3058]], "total_site_moment_bohr_magnetons": 0.0, "start_made_by": "relaxation in the learned potential PET-OMat", "start_angstrom": {"symbols": ["Pd", "Pd", "Pd", "Pd", "Pd", "Pd", "Pd", "Pd", "Pd", "Pd", "Pd", "Pd", "Pd", "Pd", "Pd", "Pd", "Pd", "Pd", "Pd", "Pd", "Pd", "Pd", "Pd", "Pd", "Pd", "Pd", "Pd", "Pd", "Pd", "Pd", "Pd", "Pd", "Pd", "Pd", "Pd", "Pd", "Pd", "Pd", "Pd", "Pd", "Pd", "Pd", "Pd", "Pd", "Pd", "Pd", "Pd", "Pd", "Pd", "Pd", "Pd", "Pd", "Pd", "Pd", "Pd", "Pd", "Pd", "Pd", "Pd", "Pd", "Pd", "Pd", "Pd", "Pd", "Pd", "Pd", "Pd", "Pd", "Pd", "Pd", "Pd", "Pd", "Pd", "Pd", "Pd", "Pd", "Pd", "Pd", "Pd", "Pd", "Bi", "Pd", "Pd", "Pd", "Pd", "Pd", "Pd", "Pd", "Pd", "Pd", "Pd", "Pd", "Pd", "Pd", "Pd", "Pd", "Pd", "Pd", "Pd", "Pd"], "cell": [[8.290332, -2.763444, 0.0], [2.763444, 8.290332, 0.0], [0.0, 0.0, 20.149965]], "positions": [[8.581315, 3.005291, 16.310998], [3.126756, 2.963044, 16.310348], [2.997926, 5.700491, 16.322648], [0.32503, 0.10211, 16.318761], [8.593092, 0.172242, 16.090911], [9.975811, 4.316078, 18.278955], [4.456694, 4.345796, 18.21714], [7.24139, 1.544784, 18.217721], [1.65728, 1.571674, 18.216254], [1.670713, 4.293142, 18.216973], [0.307389, 0.181693, 0.024611], [8.591586, 0.171889, 0.025095], [8.585109, 2.925087, 0.025005], [3.052602, 2.94086, 0.025952], [3.073982, 5.693713, 0.024725], [1.650797, 1.56357, 1.983699], [1.665817, 4.283274, 1.982166], [9.967801, 4.315621, 1.917718], [4.456421, 4.343914, 1.979908], [7.236103, 1.53818, 1.979902], [3.135333, 2.945362, 3.875546], [2.986003, 5.685864, 3.86485], [5.834405, 2.855312, 3.870768], [8.57809, 0.159658, 4.115669], [8.573377, 3.003607, 3.873101], [8.249162, 2.048574, 13.971301], [2.125834, 3.219848, 13.969729], [9.972062, 4.285574, 14.214654], [6.730553, -0.17632, 14.010108], [0.588121, 1.017801, 13.967478], [1.930917, 5.135172, 12.049692], [4.110592, 3.408084, 12.049192], [6.339292, 1.834851, 12.048662], [8.550031, 0.150093, 11.986607], [8.050477, 4.005051, 12.050035], [6.62972, -0.129161, 10.051053], [0.538386, 0.955459, 10.06672], [8.289876, 2.09188, 10.066754], [2.201503, 3.177787, 10.068404], [9.950206, 4.276474, 10.071039], [8.56969, 0.145235, 8.15779], [2.507591, 1.237882, 8.098851], [1.935104, 5.145171, 8.094439], [4.124347, 3.432154, 8.09406], [6.319003, 1.808977, 8.098277], [2.154963, 3.233581, 6.198906], [9.945574, 4.291231, 5.956291], [6.677169, -0.190183, 6.208568], [0.597016, 1.027167, 6.208217], [8.229452, 2.023084, 6.194446], [3.065668, 0.245971, 16.330335], [8.681944, 5.714541, 16.327405], [5.756954, 0.166458, 16.335367], [5.837151, 2.862082, 16.322335], [5.826797, 5.67545, 16.08855], [4.443801, 1.559135, 18.281008], [7.229133, -1.179392, 18.220994], [4.478993, 7.069568, 18.217754], [7.183792, 4.327056, 18.213465], [4.436563, -1.244084, 18.215586], [5.8322, 2.945164, 0.024323], [5.828766, 5.696826, 0.022908], [3.059864, 0.160911, 0.02276], [8.581412, 5.702431, 0.022864], [5.83676, 0.166198, 0.022855], [7.177553, 4.328655, 1.982508], [4.431027, -1.242803, 1.981671], [4.441372, 1.550091, 1.918057], [7.218637, -1.183692, 1.980349], [4.474994, 7.066097, 1.979091], [8.658915, 5.711465, 3.879341], [5.750318, 0.159266, 3.871039], [0.307165, 0.09069, 3.871039], [5.817315, 5.689743, 4.116536], [3.047769, 0.238195, 3.877316], [2.605857, -0.78463, 14.042204], [7.679676, 5.93522, 13.998389], [4.403124, 1.565496, 14.2532], [3.889468, 5.271699, 13.97845], [6.120375, 3.76653, 13.965188], [4.674861, -0.37309, 12.118512], [6.926975, -2.118067, 12.054664], [3.559789, 7.300755, 12.052975], [5.772656, 5.622524, 11.992597], [2.464167, 1.236373, 12.056437], [3.843155, 5.375374, 10.06778], [6.071078, 3.719934, 10.06237], [2.728322, -0.695165, 10.049164], [7.747131, 5.920147, 10.057566], [4.40124, 1.541955, 10.050033], [5.792795, 5.66312, 8.16007], [8.044755, 3.993015, 8.095077], [4.695439, -0.381081, 8.101006], [6.893646, -2.103316, 8.102172], [3.54309, 7.328332, 8.093216], [7.680226, 5.995464, 6.20901], [4.42167, 1.530635, 5.963696], [3.914697, 5.340258, 6.197264], [6.126366, 3.789443, 6.208343], [2.701571, -0.735014, 6.203666]]}, "relaxed_by_dft_angstrom": {"symbols": ["Pd", "Pd", "Pd", "Pd", "Pd", "Pd", "Pd", "Pd", "Pd", "Pd", "Pd", "Pd", "Pd", "Pd", "Pd", "Pd", "Pd", "Pd", "Pd", "Pd", "Pd", "Pd", "Pd", "Pd", "Pd", "Pd", "Pd", "Pd", "Pd", "Pd", "Pd", "Pd", "Pd", "Pd", "Pd", "Pd", "Pd", "Pd", "Pd", "Pd", "Pd", "Pd", "Pd", "Pd", "Pd", "Pd", "Pd", "Pd", "Pd", "Pd", "Pd", "Pd", "Pd", "Pd", "Pd", "Pd", "Pd", "Pd", "Pd", "Pd", "Pd", "Pd", "Pd", "Pd", "Pd", "Pd", "Pd", "Pd", "Pd", "Pd", "Pd", "Pd", "Pd", "Pd", "Pd", "Pd", "Pd", "Pd", "Pd", "Pd", "Bi", "Pd", "Pd", "Pd", "Pd", "Pd", "Pd", "Pd", "Pd", "Pd", "Pd", "Pd", "Pd", "Pd", "Pd", "Pd", "Pd", "Pd", "Pd", "Pd"], "cell": [[8.290332, -2.763444, 0.0], [2.763444, 8.290332, 0.0], [0.0, 0.0, 20.149965]], "positions": [[8.579818, 3.008722, 16.309137], [3.121619, 2.954346, 16.314147], [2.99693, 5.695229, 16.322568], [0.326229, 0.1025, 16.319442], [8.590076, 0.173882, 16.090157], [9.973494, 4.316971, 18.27457], [4.456394, 4.34446, 18.215568], [7.241234, 1.546967, 18.218262], [1.657754, 1.568871, 18.215933], [1.669116, 4.291477, 18.214787], [0.306674, 0.180282, 0.024288], [8.591745, 0.173179, 0.025468], [8.585299, 2.926987, 0.024611], [3.052736, 2.940232, 0.025878], [3.072192, 5.692559, 0.024295], [1.650912, 1.562708, 1.983965], [1.666408, 4.282466, 1.982042], [9.967392, 4.315625, 1.917853], [4.457592, 4.343548, 1.980023], [7.236901, 1.539737, 1.980307], [3.136255, 2.943759, 3.874492], [2.987703, 5.686386, 3.864239], [5.835821, 2.855116, 3.872086], [8.578903, 0.157243, 4.111856], [8.57553, 3.002835, 3.873502], [8.250514, 2.050877, 13.971609], [2.132477, 3.222795, 13.970763], [9.973407, 4.29076, 14.212608], [6.714389, -0.171088, 14.004023], [0.579055, 1.02225, 13.967063], [1.931288, 5.137413, 12.052256], [4.110935, 3.414209, 12.047824], [6.334424, 1.826427, 12.048269], [8.552012, 0.152464, 11.992944], [8.050266, 4.001684, 12.047281], [6.630658, -0.131166, 10.052204], [0.54217, 0.957481, 10.068239], [8.289885, 2.09023, 10.068385], [2.200381, 3.177522, 10.069509], [9.950259, 4.278147, 10.071468], [8.571342, 0.14479, 8.155863], [2.507195, 1.238519, 8.096275], [1.934677, 5.143772, 8.094418], [4.125931, 3.430559, 8.095677], [6.321663, 1.806137, 8.099957], [2.156814, 3.231391, 6.197805], [9.948239, 4.29178, 5.958589], [6.678789, -0.19371, 6.209511], [0.599723, 1.025524, 6.206453], [8.229791, 2.021609, 6.194027], [3.068602, 0.232886, 16.335191], [8.681536, 5.719604, 16.323053], [5.763739, 0.169632, 16.341668], [5.837844, 2.8671, 16.321607], [5.824174, 5.676685, 16.08609], [4.44435, 1.560521, 18.280115], [7.231039, -1.179119, 18.222343], [4.475095, 7.066365, 18.217663], [7.183393, 4.329971, 18.211429], [4.436322, -1.243213, 18.21532], [5.832632, 2.945099, 0.024593], [5.828219, 5.696228, 0.021803], [3.05891, 0.160153, 0.022237], [8.580505, 5.70356, 0.021834], [5.836092, 0.166202, 0.023287], [7.177634, 4.32997, 1.983197], [4.430665, -1.242895, 1.983115], [4.441155, 1.549067, 1.918588], [7.217866, -1.183168, 1.97925], [4.475525, 7.065643, 1.979038], [8.659329, 5.711851, 3.880994], [5.752249, 0.160063, 3.872442], [0.306041, 0.090524, 3.869696], [5.8181, 5.687788, 4.118168], [3.048583, 0.23628, 3.879185], [2.615866, -0.770843, 14.03199], [7.678438, 5.927861, 13.991769], [4.402319, 1.564022, 14.251761], [3.889969, 5.285816, 13.977914], [6.113686, 3.763053, 13.958903], [4.668686, -0.376151, 12.111175], [6.923542, -2.113377, 12.05433], [3.557527, 7.305626, 12.052284], [5.771629, 5.624591, 11.994289], [2.468331, 1.24175, 12.05993], [3.841468, 5.375501, 10.068716], [6.070389, 3.718127, 10.064278], [2.727641, -0.693043, 10.050671], [7.746176, 5.92623, 10.062642], [4.400377, 1.538225, 10.051461], [5.792357, 5.660552, 8.162579], [8.044271, 3.993013, 8.098618], [4.695146, -0.383302, 8.101317], [6.89706, -2.103691, 8.103603], [3.544412, 7.327439, 8.093081], [7.682804, 5.988574, 6.212449], [4.424544, 1.530376, 5.966324], [3.915378, 5.338518, 6.197651], [6.124773, 3.786701, 6.21163], [2.707061, -0.73917, 6.205435]]}}], "run_times": ["r²SCAN equation of state in the DFT code (1 atoms): 6 s on 16 vCPUs (AMD EPYC).", "vibrations with the learned potential PET-OMat (108 atoms): 68 s on 16 vCPUs (Intel Xeon).", "search for sites, and vibrations, with the learned potential PET-OMat, 4 runs (88 to 108 atoms): 100 to 249 s each on 16 vCPUs (AMD EPYC).", "r²SCAN relaxation, 14 runs (88 to 108 atoms): 31 to 583 s each on 16 vCPUs (AMD EPYC, Intel Xeon).", "search for the boundary's structure with the learned potential PET-OMat, 3 runs (88 to 100 atoms): 54 to 67 s each on 16 vCPUs (AMD EPYC, Intel Xeon)."]}